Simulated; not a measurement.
{"material": "Rh in Pd at 900 K", "family": "solutes at the grain boundaries of liners, plugs and other chip metals", "design": {"metal": "Pd", "solute": "Rh", "kelvin": 900}, "subject": "A solute's segregation to high-angle grain boundaries of a metal", "method": "The DFT code: r²SCAN with PAW at 420 eV and Gaussian smearing of 0.2 eV, extrapolated to none, with spin where the host is Co, and a starting spin on solutes that may keep one. One solute lies in a crystal of 96 to 128 atoms, or at one of three high-angle boundaries in a periodic bicrystal of 80 to 112. The learned potential PET-OMat (or PET-MAD, for Ti, and for O and F in Co, Mo and W) picks up to four sites at each, and DFT relaxes them. The boundaries' widths, the harmonic vibrations and the thermal expansion come from such a potential. White and Coghlan's isotherm combines the sites. Each energy is corrected, from DFT's stress, for the strain that the cell would release if the grain could swell or the boundary widen. The boundary's stiffness is the potential's.", "check_against_measurements": {"summary": "No usable free energy of one solute was found measured in any of these metals, so the checks are on others. On fourteen pairs in Cu, Ni, Al, Pt and Nb, the change between two solutes was 0.28 eV off, against 0.46 for predicting no change, and on ten in Fe it was 0.55 against 0.35, mostly since P and S were 1.1 and 0.7 eV too strong, with nearly every large change in the right direction. The measured values were about 0.6 of ours, so the error grows with the strength. Four pairs in hcp metals were checked, which is too few for a verdict. Ca and Y in Mg (−0.37 and −0.25 eV) were near the −0.32 and −0.27 that we derived from single boundaries' profiles (Mouhib 2024, whose own value from the peak is about −0.16, and Robson 2016). Co and Cr in Zr were too strong by 1.2 and 0.5 eV, against tracer diffusion's −0.07 and 0 (Corvalán Moya 2007), and the cause is unchecked. In an as-grown Ru film, which needn't be at equilibrium, one impurity that segregates in our calculation wasn't enriched at the boundaries (Wang and co-workers). Nothing checks the deepest site or the added volume, and the clean boundaries' energies, which the reports print, failed a check against hot metals, by threefold in W and Mo.", "properties": {"free energy of segregation to the boundaries": {"bar": "unchecked", "least_change_taken_as_resolved": "0.7 eV"}}, "failed": {"a clean boundary's energy": "an error in a change of 0.60 in the logarithm, against a bar of 0.30 and 0.50 for predicting no change"}}, "limits": "Three ordered boundaries stand for a polycrystal's. The sites fill independently, so solutes neither attract nor repel one another, beyond their own images 5 to 10 Å away. Whether the solute would dissolve or precipitate isn't tested. A site is set aside if the boundary rebuilds around it and stays so without the solute. In the small cell one grain can slide about 1 Å towards a solute. Such sites are kept, and their number is rough. A solute with no preference comes out near −0.05 eV, since the sites that are counted can make several monolayers. The boundaries in Ti, hcp Co and Au include twins or other boundaries of low energy, since some that are more general rebuild in the potential. r²SCAN in the DFT code gives hcp Co a fault of −75 mJ/m², against a measured 27 (Korner 1983), and magnetises Pd, which is held nonmagnetic here. The causes are unchecked. A solute with spin starts from one state in each cell, and no lower one is sought. In test cells of non-magnetic metals, of which only Cu's had a grain boundary, other starts lowered none by more than 0.13 eV, except Co in Au (0.7 eV). At the twist boundaries of Ti and hcp Co, the k-mesh lacks some of the cell's symmetry along its long axis, which the DFT code may warn of. The effect wasn't measured.", "values": [{"property": "volume that one dissolved atom adds", "value": -1.306, "unit": "Å³"}, {"property": "free energy of segregation to the boundaries", "value": -0.111, "unit": "eV"}, {"property": "segregation energy at the deepest site that was calculated", "value": -0.174, "unit": "eV"}], "free_energy_of_segregation_eV_by_kelvin": {"400": -0.082, "500": -0.085, "600": -0.09, "700": -0.097, "800": -0.104, "900": -0.111}, "report": "Pd is fcc here, with a = 3.908 Å and a bulk modulus of 184 GPa.\nIn the grain, Rh (in place of one Pd, 12 neighbours at 2.74 Å and the next at 3.91) changes the volume by -1.31 Å³, or -9% of one Pd atom's. The learned potential PET-OMat relaxed that cell, and r²SCAN's forces on it were too small to ask for a further step.\nThe energy to move one Rh from the grain to each site, without vibrations, so that a negative one attracts it. The learned potential PET-OMat picked and first relaxed these sites, and r²SCAN in the DFT code relaxed them further wherever its forces asked for that. A site's number names a place in that clean boundary, and is the same for every solute in this metal. Its count can take in other sites that are nearly alike.\n  Σ5(210) tilt, clean 0.96 J/m² at 0 K:\n    -0.17 eV, counted as 5.9 sites/nm² (in place of one Pd, 0.2 Å from site 1, 9 neighbours at 2.43–2.69 Å and the next at 3.29)\n    -0.13 eV, counted as 5.9 sites/nm² (in place of one Pd, 0.2 Å from site 2, 10 neighbours at 2.43–3.17 Å and the next at 3.72)\n    +0.01 eV, counted as 23.4 sites/nm² (in place of one Pd, 0.0 Å from site 7, 12 neighbours at 2.60–2.85 Å and the next at 3.84)\n    +0.05 eV, counted as 5.9 sites/nm² (interstitial, 9 neighbours at 2.44–2.72 Å and the next at 3.24)\n  Σ9(221) tilt, clean 0.80 J/m² at 0 K:\n    -0.07 eV, counted as 8.7 sites/nm² (in place of one Pd, 0.0 Å from site 1, with like sites only 2.76 Å apart, 10 neighbours at 2.52–2.76 Å and the next at 3.79)\n    +0.00 eV, counted as 17.5 sites/nm² (in place of one Pd, 0.0 Å from site 9, with like sites only 2.75 Å apart, 12 neighbours at 2.70–2.83 Å and the next at 3.83)\n    +0.02 eV, counted as 8.7 sites/nm² (in place of one Pd, 0.1 Å from site 7, with like sites only 2.76 Å apart, 11 neighbours at 2.67–2.76 Å and the next at 3.86)\n  Σ5(100) twist, clean 0.73 J/m² at 0 K:\n    -0.03 eV, counted as 26.2 sites/nm² (in place of one Pd, 0.0 Å from site 4, 12 neighbours at 2.72–2.77 Å and the next at 3.82)\n    +0.01 eV, counted as 21.0 sites/nm² (in place of one Pd, 0.1 Å from site 1, with like sites only 2.55 Å apart, 10 neighbours at 2.51–2.88 Å and the next at 3.56)\n    +0.30 eV, counted as 5.2 sites/nm² (in place of one Pd, 0.0 Å from site 2, 12 neighbours at 2.81–2.87 Å and the next at 3.88)\nTo the three boundaries together, at 900 K and a quarter of a monolayer, the free energy of segregation is -0.11 eV. It would be -0.13 without the vibrations and thermal expansion, which are the learned potential's, on the structures that it relaxed.", "cells": [{"cell": "clean grain", "k_mesh": [6, 6, 6], "energy_eV": -754458.8097940629, "stress_GPa": [[-0.1881, 0.0, 0.0], [0.0, -0.1881, -0.0], [0.0, -0.0, -0.1881]], "total_site_moment_bohr_magnetons": 0.0, "start_made_by": "the ideal lattice", "start_angstrom": {"symbols": ["Pd", "Pd", "Pd", "Pd", "Pd", "Pd", "Pd", "Pd", "Pd", "Pd", "Pd", "Pd", "Pd", "Pd", "Pd", "Pd", "Pd", "Pd", "Pd", "Pd", "Pd", "Pd", "Pd", "Pd", "Pd", "Pd", "Pd", "Pd", "Pd", "Pd", "Pd", "Pd", "Pd", "Pd", "Pd", "Pd", "Pd", "Pd", "Pd", "Pd", "Pd", "Pd", "Pd", "Pd", "Pd", "Pd", "Pd", "Pd", "Pd", "Pd", "Pd", "Pd", "Pd", "Pd", "Pd", "Pd", "Pd", "Pd", "Pd", "Pd", "Pd", "Pd", "Pd", "Pd", "Pd", "Pd", "Pd", "Pd", "Pd", "Pd", "Pd", "Pd", "Pd", "Pd", "Pd", "Pd", "Pd", "Pd", "Pd", "Pd", "Pd", "Pd", "Pd", "Pd", "Pd", "Pd", "Pd", "Pd", "Pd", "Pd", "Pd", "Pd", "Pd", "Pd", "Pd", "Pd", "Pd", "Pd", "Pd", "Pd", "Pd", "Pd", "Pd", "Pd", "Pd", "Pd", "Pd", "Pd"], "cell": [[11.7243, 0.0, 0.0], [0.0, 11.7243, 0.0], [0.0, 0.0, 11.7243]], "positions": [[0.0, 0.0, 0.0], [0.0, 1.95405, 1.95405], [1.95405, 0.0, 1.95405], [1.95405, 1.95405, 0.0], [0.0, 0.0, 3.9081], [0.0, 1.95405, 5.86215], [1.95405, 0.0, 5.86215], [1.95405, 1.95405, 3.9081], [0.0, 0.0, 7.8162], [0.0, 1.95405, 9.77025], [1.95405, 0.0, 9.77025], [1.95405, 1.95405, 7.8162], [0.0, 3.9081, 0.0], [0.0, 5.86215, 1.95405], [1.95405, 3.9081, 1.95405], [1.95405, 5.86215, 0.0], [0.0, 3.9081, 3.9081], [0.0, 5.86215, 5.86215], [1.95405, 3.9081, 5.86215], [1.95405, 5.86215, 3.9081], [0.0, 3.9081, 7.8162], [0.0, 5.86215, 9.77025], [1.95405, 3.9081, 9.77025], [1.95405, 5.86215, 7.8162], [0.0, 7.8162, 0.0], [0.0, 9.77025, 1.95405], [1.95405, 7.8162, 1.95405], [1.95405, 9.77025, 0.0], [0.0, 7.8162, 3.9081], [0.0, 9.77025, 5.86215], [1.95405, 7.8162, 5.86215], [1.95405, 9.77025, 3.9081], [0.0, 7.8162, 7.8162], [0.0, 9.77025, 9.77025], [1.95405, 7.8162, 9.77025], [1.95405, 9.77025, 7.8162], [3.9081, 0.0, 0.0], [3.9081, 1.95405, 1.95405], [5.86215, 0.0, 1.95405], [5.86215, 1.95405, 0.0], [3.9081, 0.0, 3.9081], [3.9081, 1.95405, 5.86215], [5.86215, 0.0, 5.86215], [5.86215, 1.95405, 3.9081], [3.9081, 0.0, 7.8162], [3.9081, 1.95405, 9.77025], [5.86215, 0.0, 9.77025], [5.86215, 1.95405, 7.8162], [3.9081, 3.9081, 0.0], [3.9081, 5.86215, 1.95405], [5.86215, 3.9081, 1.95405], [5.86215, 5.86215, 0.0], [3.9081, 3.9081, 3.9081], [3.9081, 5.86215, 5.86215], [5.86215, 3.9081, 5.86215], [5.86215, 5.86215, 3.9081], [3.9081, 3.9081, 7.8162], [3.9081, 5.86215, 9.77025], [5.86215, 3.9081, 9.77025], [5.86215, 5.86215, 7.8162], [3.9081, 7.8162, 0.0], [3.9081, 9.77025, 1.95405], [5.86215, 7.8162, 1.95405], [5.86215, 9.77025, 0.0], [3.9081, 7.8162, 3.9081], [3.9081, 9.77025, 5.86215], [5.86215, 7.8162, 5.86215], [5.86215, 9.77025, 3.9081], [3.9081, 7.8162, 7.8162], [3.9081, 9.77025, 9.77025], [5.86215, 7.8162, 9.77025], [5.86215, 9.77025, 7.8162], [7.8162, 0.0, 0.0], [7.8162, 1.95405, 1.95405], [9.77025, 0.0, 1.95405], [9.77025, 1.95405, 0.0], [7.8162, 0.0, 3.9081], [7.8162, 1.95405, 5.86215], [9.77025, 0.0, 5.86215], [9.77025, 1.95405, 3.9081], [7.8162, 0.0, 7.8162], [7.8162, 1.95405, 9.77025], [9.77025, 0.0, 9.77025], [9.77025, 1.95405, 7.8162], [7.8162, 3.9081, 0.0], [7.8162, 5.86215, 1.95405], [9.77025, 3.9081, 1.95405], [9.77025, 5.86215, 0.0], [7.8162, 3.9081, 3.9081], [7.8162, 5.86215, 5.86215], [9.77025, 3.9081, 5.86215], [9.77025, 5.86215, 3.9081], [7.8162, 3.9081, 7.8162], [7.8162, 5.86215, 9.77025], [9.77025, 3.9081, 9.77025], [9.77025, 5.86215, 7.8162], [7.8162, 7.8162, 0.0], [7.8162, 9.77025, 1.95405], [9.77025, 7.8162, 1.95405], [9.77025, 9.77025, 0.0], [7.8162, 7.8162, 3.9081], [7.8162, 9.77025, 5.86215], [9.77025, 7.8162, 5.86215], [9.77025, 9.77025, 3.9081], [7.8162, 7.8162, 7.8162], [7.8162, 9.77025, 9.77025], [9.77025, 7.8162, 9.77025], [9.77025, 9.77025, 7.8162]]}, "relaxed_by_dft_angstrom": {"symbols": ["Pd", "Pd", "Pd", "Pd", "Pd", "Pd", "Pd", "Pd", "Pd", "Pd", "Pd", "Pd", "Pd", "Pd", "Pd", "Pd", "Pd", "Pd", "Pd", "Pd", "Pd", "Pd", "Pd", "Pd", "Pd", "Pd", "Pd", "Pd", "Pd", "Pd", "Pd", "Pd", "Pd", "Pd", "Pd", "Pd", "Pd", "Pd", "Pd", "Pd", "Pd", "Pd", "Pd", "Pd", "Pd", "Pd", "Pd", "Pd", "Pd", "Pd", "Pd", "Pd", "Pd", "Pd", "Pd", "Pd", "Pd", "Pd", "Pd", "Pd", "Pd", "Pd", "Pd", "Pd", "Pd", "Pd", "Pd", "Pd", "Pd", "Pd", "Pd", "Pd", "Pd", "Pd", "Pd", "Pd", "Pd", "Pd", "Pd", "Pd", "Pd", "Pd", "Pd", "Pd", "Pd", "Pd", "Pd", "Pd", "Pd", "Pd", "Pd", "Pd", "Pd", "Pd", "Pd", "Pd", "Pd", "Pd", "Pd", "Pd", "Pd", "Pd", "Pd", "Pd", "Pd", "Pd", "Pd", "Pd"], "cell": [[11.7243, 0.0, 0.0], [0.0, 11.7243, 0.0], [0.0, 0.0, 11.7243]], "positions": [[0.0, 0.0, 0.0], [0.0, 1.95405, 1.95405], [1.95405, 0.0, 1.95405], [1.95405, 1.95405, 0.0], [0.0, 0.0, 3.9081], [0.0, 1.95405, 5.86215], [1.95405, 0.0, 5.86215], [1.95405, 1.95405, 3.9081], [0.0, 0.0, 7.8162], [0.0, 1.95405, 9.77025], [1.95405, 0.0, 9.77025], [1.95405, 1.95405, 7.8162], [0.0, 3.9081, 0.0], [0.0, 5.86215, 1.95405], [1.95405, 3.9081, 1.95405], [1.95405, 5.86215, 0.0], [0.0, 3.9081, 3.9081], [0.0, 5.86215, 5.86215], [1.95405, 3.9081, 5.86215], [1.95405, 5.86215, 3.9081], [0.0, 3.9081, 7.8162], [0.0, 5.86215, 9.77025], [1.95405, 3.9081, 9.77025], [1.95405, 5.86215, 7.8162], [0.0, 7.8162, 0.0], [0.0, 9.77025, 1.95405], [1.95405, 7.8162, 1.95405], [1.95405, 9.77025, 0.0], [0.0, 7.8162, 3.9081], [0.0, 9.77025, 5.86215], [1.95405, 7.8162, 5.86215], [1.95405, 9.77025, 3.9081], [0.0, 7.8162, 7.8162], [0.0, 9.77025, 9.77025], [1.95405, 7.8162, 9.77025], [1.95405, 9.77025, 7.8162], [3.9081, 0.0, 0.0], [3.9081, 1.95405, 1.95405], [5.86215, 0.0, 1.95405], [5.86215, 1.95405, 0.0], [3.9081, 0.0, 3.9081], [3.9081, 1.95405, 5.86215], [5.86215, 0.0, 5.86215], [5.86215, 1.95405, 3.9081], [3.9081, 0.0, 7.8162], [3.9081, 1.95405, 9.77025], [5.86215, 0.0, 9.77025], [5.86215, 1.95405, 7.8162], [3.9081, 3.9081, 0.0], [3.9081, 5.86215, 1.95405], [5.86215, 3.9081, 1.95405], [5.86215, 5.86215, 0.0], [3.9081, 3.9081, 3.9081], [3.9081, 5.86215, 5.86215], [5.86215, 3.9081, 5.86215], [5.86215, 5.86215, 3.9081], [3.9081, 3.9081, 7.8162], [3.9081, 5.86215, 9.77025], [5.86215, 3.9081, 9.77025], [5.86215, 5.86215, 7.8162], [3.9081, 7.8162, 0.0], [3.9081, 9.77025, 1.95405], [5.86215, 7.8162, 1.95405], [5.86215, 9.77025, 0.0], [3.9081, 7.8162, 3.9081], [3.9081, 9.77025, 5.86215], [5.86215, 7.8162, 5.86215], [5.86215, 9.77025, 3.9081], [3.9081, 7.8162, 7.8162], [3.9081, 9.77025, 9.77025], [5.86215, 7.8162, 9.77025], [5.86215, 9.77025, 7.8162], [7.8162, 0.0, 0.0], [7.8162, 1.95405, 1.95405], [9.77025, 0.0, 1.95405], [9.77025, 1.95405, 0.0], [7.8162, 0.0, 3.9081], [7.8162, 1.95405, 5.86215], [9.77025, 0.0, 5.86215], [9.77025, 1.95405, 3.9081], [7.8162, 0.0, 7.8162], [7.8162, 1.95405, 9.77025], [9.77025, 0.0, 9.77025], [9.77025, 1.95405, 7.8162], [7.8162, 3.9081, 0.0], [7.8162, 5.86215, 1.95405], [9.77025, 3.9081, 1.95405], [9.77025, 5.86215, 0.0], [7.8162, 3.9081, 3.9081], [7.8162, 5.86215, 5.86215], [9.77025, 3.9081, 5.86215], [9.77025, 5.86215, 3.9081], [7.8162, 3.9081, 7.8162], [7.8162, 5.86215, 9.77025], [9.77025, 3.9081, 9.77025], [9.77025, 5.86215, 7.8162], [7.8162, 7.8162, 0.0], [7.8162, 9.77025, 1.95405], [9.77025, 7.8162, 1.95405], [9.77025, 9.77025, 0.0], [7.8162, 7.8162, 3.9081], [7.8162, 9.77025, 5.86215], [9.77025, 7.8162, 5.86215], [9.77025, 9.77025, 3.9081], [7.8162, 7.8162, 7.8162], [7.8162, 9.77025, 9.77025], [9.77025, 7.8162, 9.77025], [9.77025, 9.77025, 7.8162]]}}, {"cell": "grain with one Rh", "site": "in place of one Pd, 12 neighbours at 2.74 Å and the next at 3.91", "energy_from_the_grain_eV": 0.0, "k_mesh": [6, 6, 6], "energy_eV": -753888.0481559341, "stress_GPa": [[-0.0386, 0.0, -0.0], [0.0, -0.0386, 0.0], [-0.0, 0.0, -0.0386]], "total_site_moment_bohr_magnetons": 0.0, "start_made_by": "relaxation in the learned potential PET-OMat", "start_angstrom": {"symbols": ["Rh", "Pd", "Pd", "Pd", "Pd", "Pd", "Pd", "Pd", "Pd", "Pd", "Pd", "Pd", "Pd", "Pd", "Pd", "Pd", "Pd", "Pd", "Pd", "Pd", "Pd", "Pd", "Pd", "Pd", "Pd", "Pd", "Pd", "Pd", "Pd", "Pd", "Pd", "Pd", "Pd", "Pd", "Pd", "Pd", "Pd", "Pd", "Pd", "Pd", "Pd", "Pd", "Pd", "Pd", "Pd", "Pd", "Pd", "Pd", "Pd", "Pd", "Pd", "Pd", "Pd", "Pd", "Pd", "Pd", "Pd", "Pd", "Pd", "Pd", "Pd", "Pd", "Pd", "Pd", "Pd", "Pd", "Pd", "Pd", "Pd", "Pd", "Pd", "Pd", "Pd", "Pd", "Pd", "Pd", "Pd", "Pd", "Pd", "Pd", "Pd", "Pd", "Pd", "Pd", "Pd", "Pd", "Pd", "Pd", "Pd", "Pd", "Pd", "Pd", "Pd", "Pd", "Pd", "Pd", "Pd", "Pd", "Pd", "Pd", "Pd", "Pd", "Pd", "Pd", "Pd", "Pd", "Pd", "Pd"], "cell": [[11.7243, 0.0, 0.0], [0.0, 11.7243, 0.0], [0.0, 0.0, 11.7243]], "positions": [[0.001141, 0.002503, 0.005775], [0.001141, 1.942886, 1.946158], [1.941524, 0.002503, 1.946158], [1.941524, 1.942886, 0.005775], [0.001141, 0.002503, 3.916655], [0.001141, 1.956614, 5.867925], [1.955252, 0.002503, 5.867925], [1.953559, 1.954921, 3.911646], [0.001141, 0.002503, 7.819195], [0.001141, 1.942886, 9.789693], [1.941524, 0.002503, 9.789693], [1.953559, 1.954921, 7.824204], [0.001141, 3.913383, 0.005775], [0.001141, 5.864653, 1.959886], [1.953559, 3.908374, 1.958193], [1.955252, 5.864653, 0.005775], [0.001141, 3.904691, 3.907963], [0.001141, 5.864653, 5.867925], [1.953207, 3.909885, 5.867925], [1.953207, 5.864653, 3.913157], [0.001141, 3.904691, 7.827887], [0.001141, 5.864653, 9.775965], [1.953559, 3.908374, 9.777658], [1.953207, 5.864653, 7.822693], [0.001141, 7.815923, 0.005775], [0.001141, 9.786421, 1.946158], [1.953559, 7.820932, 1.958193], [1.941524, 9.786421, 0.005775], [0.001141, 7.824615, 3.907963], [0.001141, 9.772693, 5.867925], [1.953207, 7.819421, 5.867925], [1.953559, 9.774386, 3.911646], [0.001141, 7.824615, 7.827887], [0.001141, 9.786421, 9.789693], [1.953559, 7.820932, 9.777658], [1.953559, 9.774386, 7.824204], [3.912022, 0.002503, 0.005775], [3.907012, 1.954921, 1.958193], [5.863291, 0.002503, 1.959886], [5.863291, 1.956614, 0.005775], [3.903329, 0.002503, 3.907963], [3.908523, 1.954569, 5.867925], [5.863291, 0.002503, 5.867925], [5.863291, 1.954569, 3.913157], [3.903329, 0.002503, 7.827887], [3.907012, 1.954921, 9.777658], [5.863291, 0.002503, 9.775965], [5.863291, 1.954569, 7.822693], [3.903329, 3.904691, 0.005775], [3.908523, 5.864653, 1.957841], [5.863291, 3.909885, 1.957841], [5.863291, 5.864653, 0.005775], [3.908198, 3.909559, 3.912831], [3.908081, 5.864653, 5.867925], [5.863291, 3.909443, 5.867925], [5.863291, 5.864653, 3.912715], [3.908198, 3.909559, 7.823019], [3.908523, 5.864653, 9.778009], [5.863291, 3.909885, 9.778009], [5.863291, 5.864653, 7.823135], [3.903329, 7.824615, 0.005775], [3.907012, 9.774386, 1.958193], [5.863291, 7.819421, 1.957841], [5.863291, 9.772693, 0.005775], [3.908198, 7.819747, 3.912831], [3.908523, 9.774737, 5.867925], [5.863291, 7.819863, 5.867925], [5.863291, 9.774737, 3.913157], [3.908198, 7.819747, 7.823019], [3.907012, 9.774386, 9.777658], [5.863291, 7.819421, 9.778009], [5.863291, 9.774737, 7.822693], [7.814561, 0.002503, 0.005775], [7.819571, 1.954921, 1.958193], [9.785059, 0.002503, 1.946158], [9.785059, 1.942886, 0.005775], [7.823254, 0.002503, 3.907963], [7.81806, 1.954569, 5.867925], [9.771331, 0.002503, 5.867925], [9.773024, 1.954921, 3.911646], [7.823254, 0.002503, 7.827887], [7.819571, 1.954921, 9.777658], [9.785059, 0.002503, 9.789693], [9.773024, 1.954921, 7.824204], [7.823254, 3.904691, 0.005775], [7.81806, 5.864653, 1.957841], [9.773024, 3.908374, 1.958193], [9.771331, 5.864653, 0.005775], [7.818385, 3.909559, 3.912831], [7.818502, 5.864653, 5.867925], [9.773376, 3.909885, 5.867925], [9.773376, 5.864653, 3.913157], [7.818385, 3.909559, 7.823019], [7.81806, 5.864653, 9.778009], [9.773024, 3.908374, 9.777658], [9.773376, 5.864653, 7.822693], [7.823254, 7.824615, 0.005775], [7.819571, 9.774386, 1.958193], [9.773024, 7.820932, 1.958193], [9.785059, 9.786421, 0.005775], [7.818385, 7.819747, 3.912831], [7.81806, 9.774737, 5.867925], [9.773376, 7.819421, 5.867925], [9.773024, 9.774386, 3.911646], [7.818385, 7.819747, 7.823019], [7.819571, 9.774386, 9.777658], [9.773024, 7.820932, 9.777658], [9.773024, 9.774386, 7.824204]]}, "relaxed_by_dft_angstrom": {"symbols": ["Rh", "Pd", "Pd", "Pd", "Pd", "Pd", "Pd", "Pd", "Pd", "Pd", "Pd", "Pd", "Pd", "Pd", "Pd", "Pd", "Pd", "Pd", "Pd", "Pd", "Pd", "Pd", "Pd", "Pd", "Pd", "Pd", "Pd", "Pd", "Pd", "Pd", "Pd", "Pd", "Pd", "Pd", "Pd", "Pd", "Pd", "Pd", "Pd", "Pd", "Pd", "Pd", "Pd", "Pd", "Pd", "Pd", "Pd", "Pd", "Pd", "Pd", "Pd", "Pd", "Pd", "Pd", "Pd", "Pd", "Pd", "Pd", "Pd", "Pd", "Pd", "Pd", "Pd", "Pd", "Pd", "Pd", "Pd", "Pd", "Pd", "Pd", "Pd", "Pd", "Pd", "Pd", "Pd", "Pd", "Pd", "Pd", "Pd", "Pd", "Pd", "Pd", "Pd", "Pd", "Pd", "Pd", "Pd", "Pd", "Pd", "Pd", "Pd", "Pd", "Pd", "Pd", "Pd", "Pd", "Pd", "Pd", "Pd", "Pd", "Pd", "Pd", "Pd", "Pd", "Pd", "Pd", "Pd", "Pd"], "cell": [[11.7243, 0.0, 0.0], [0.0, 11.7243, 0.0], [0.0, 0.0, 11.7243]], "positions": [[0.001141, 0.002503, 0.005775], [0.001141, 1.942886, 1.946158], [1.941524, 0.002503, 1.946158], [1.941524, 1.942886, 0.005775], [0.001141, 0.002503, 3.916655], [0.001141, 1.956614, 5.867925], [1.955252, 0.002503, 5.867925], [1.953559, 1.954921, 3.911646], [0.001141, 0.002503, 7.819195], [0.001141, 1.942886, 9.789693], [1.941524, 0.002503, 9.789693], [1.953559, 1.954921, 7.824204], [0.001141, 3.913383, 0.005775], [0.001141, 5.864653, 1.959886], [1.953559, 3.908374, 1.958193], [1.955252, 5.864653, 0.005775], [0.001141, 3.904691, 3.907963], [0.001141, 5.864653, 5.867925], [1.953207, 3.909885, 5.867925], [1.953207, 5.864653, 3.913157], [0.001141, 3.904691, 7.827887], [0.001141, 5.864653, 9.775965], [1.953559, 3.908374, 9.777658], [1.953207, 5.864653, 7.822693], [0.001141, 7.815923, 0.005775], [0.001141, 9.786421, 1.946158], [1.953559, 7.820932, 1.958193], [1.941524, 9.786421, 0.005775], [0.001141, 7.824615, 3.907963], [0.001141, 9.772693, 5.867925], [1.953207, 7.819421, 5.867925], [1.953559, 9.774386, 3.911646], [0.001141, 7.824615, 7.827887], [0.001141, 9.786421, 9.789693], [1.953559, 7.820932, 9.777658], [1.953559, 9.774386, 7.824204], [3.912022, 0.002503, 0.005775], [3.907012, 1.954921, 1.958193], [5.863291, 0.002503, 1.959886], [5.863291, 1.956614, 0.005775], [3.903329, 0.002503, 3.907963], [3.908523, 1.954569, 5.867925], [5.863291, 0.002503, 5.867925], [5.863291, 1.954569, 3.913157], [3.903329, 0.002503, 7.827887], [3.907012, 1.954921, 9.777658], [5.863291, 0.002503, 9.775965], [5.863291, 1.954569, 7.822693], [3.903329, 3.904691, 0.005775], [3.908523, 5.864653, 1.957841], [5.863291, 3.909885, 1.957841], [5.863291, 5.864653, 0.005775], [3.908198, 3.909559, 3.912831], [3.908081, 5.864653, 5.867925], [5.863291, 3.909443, 5.867925], [5.863291, 5.864653, 3.912715], [3.908198, 3.909559, 7.823019], [3.908523, 5.864653, 9.778009], [5.863291, 3.909885, 9.778009], [5.863291, 5.864653, 7.823135], [3.903329, 7.824615, 0.005775], [3.907012, 9.774386, 1.958193], [5.863291, 7.819421, 1.957841], [5.863291, 9.772693, 0.005775], [3.908198, 7.819747, 3.912831], [3.908523, 9.774737, 5.867925], [5.863291, 7.819863, 5.867925], [5.863291, 9.774737, 3.913157], [3.908198, 7.819747, 7.823019], [3.907012, 9.774386, 9.777658], [5.863291, 7.819421, 9.778009], [5.863291, 9.774737, 7.822693], [7.814561, 0.002503, 0.005775], [7.81957, 1.954921, 1.958193], [9.785059, 0.002503, 1.946158], [9.785059, 1.942886, 0.005775], [7.823254, 0.002503, 3.907963], [7.81806, 1.954569, 5.867925], [9.771331, 0.002503, 5.867925], [9.773024, 1.954921, 3.911646], [7.823254, 0.002503, 7.827887], [7.81957, 1.954921, 9.777658], [9.785059, 0.002503, 9.789693], [9.773024, 1.954921, 7.824204], [7.823254, 3.904691, 0.005775], [7.81806, 5.864653, 1.957841], [9.773024, 3.908374, 1.958193], [9.771331, 5.864653, 0.005775], [7.818385, 3.909559, 3.912831], [7.818502, 5.864653, 5.867925], [9.773376, 3.909885, 5.867925], [9.773376, 5.864653, 3.913157], [7.818385, 3.909559, 7.823019], [7.81806, 5.864653, 9.778009], [9.773024, 3.908374, 9.777658], [9.773376, 5.864653, 7.822693], [7.823254, 7.824615, 0.005775], [7.81957, 9.774386, 1.958193], [9.773024, 7.820932, 1.958193], [9.785059, 9.786421, 0.005775], [7.818385, 7.819747, 3.912831], [7.81806, 9.774737, 5.867925], [9.773376, 7.819421, 5.867925], [9.773024, 9.774386, 3.911646], [7.818385, 7.819747, 7.823019], [7.81957, 9.774386, 9.777658], [9.773024, 7.820932, 9.777658], [9.773024, 9.774386, 7.824204]]}}, {"cell": "clean Σ5(210) tilt boundary", "k_mesh": [4, 4, 2], "energy_eV": -614736.0621304845, "stress_GPa": [[2.4553, -0.009, 0.0613], [-0.009, 2.2455, 0.0176], [0.0613, 0.0176, -0.5007]], "total_site_moment_bohr_magnetons": 0.0, "start_made_by": "relaxation in the learned potential PET-OMat", "start_angstrom": {"symbols": ["Pd", "Pd", "Pd", "Pd", "Pd", "Pd", "Pd", "Pd", "Pd", "Pd", "Pd", "Pd", "Pd", "Pd", "Pd", "Pd", "Pd", "Pd", "Pd", "Pd", "Pd", "Pd", "Pd", "Pd", "Pd", "Pd", "Pd", "Pd", "Pd", "Pd", "Pd", "Pd", "Pd", "Pd", "Pd", "Pd", "Pd", "Pd", "Pd", "Pd", "Pd", "Pd", "Pd", "Pd", "Pd", "Pd", "Pd", "Pd", "Pd", "Pd", "Pd", "Pd", "Pd", "Pd", "Pd", "Pd", "Pd", "Pd", "Pd", "Pd", "Pd", "Pd", "Pd", "Pd", "Pd", "Pd", "Pd", "Pd", "Pd", "Pd", "Pd", "Pd", "Pd", "Pd", "Pd", "Pd", "Pd", "Pd", "Pd", "Pd", "Pd", "Pd", "Pd", "Pd", "Pd", "Pd", "Pd", "Pd"], "cell": [[7.8162, 0.0, 0.0], [0.0, 8.738777, 0.0], [-1.921483, 1.092347, 19.982565]], "positions": [[0.003328, 1.117722, 15.437052], [1.962753, 2.862383, 16.657819], [0.008077, 4.580934, 17.268816], [0.009167, 1.916829, 18.228467], [1.964155, 3.718393, 19.146506], [5.872721, 1.090583, 19.993841], [1.932519, 1.739813, 0.858611], [3.887507, 3.541377, 1.77665], [3.888597, 0.877273, 2.736301], [1.933921, 2.595823, 3.347298], [1.939297, 8.709873, 4.568064], [1.952086, 2.765202, 14.203869], [3.906492, 4.481781, 13.620165], [-0.002989, 1.815455, 12.638717], [1.949822, 3.610019, 11.7161], [1.949211, 0.979267, 10.899016], [-0.005713, 2.729103, 10.002558], [1.947464, 4.47894, 9.1061], [1.946852, 1.848188, 8.289016], [3.899663, 3.642751, 7.3664], [-0.009818, 0.976425, 6.384951], [1.944588, 2.693004, 5.801248], [1.957378, 5.48711, 15.437052], [3.916803, 7.231772, 16.657819], [1.962127, 8.950322, 17.268816], [1.963217, 6.286218, 18.228467], [3.918205, 8.087782, 19.146506], [0.010571, 5.459971, 19.993841], [3.886569, 6.109202, 0.858611], [5.841557, 7.910766, 1.77665], [5.842647, 5.246661, 2.736301], [3.887971, 6.965212, 3.347298], [3.893347, 4.340485, 4.568064], [3.906136, 7.134591, 14.203869], [5.860542, 8.85117, 13.620165], [1.951061, 6.184844, 12.638717], [3.903872, 7.979407, 11.7161], [3.903261, 5.348656, 10.899016], [1.948337, 7.098492, 10.002558], [3.901514, 8.848328, 9.1061], [3.900902, 6.217576, 8.289016], [5.853713, 8.01214, 7.3664], [1.944232, 5.345814, 6.384951], [3.898638, 7.062393, 5.801248], [3.911428, 1.117722, 15.437052], [5.870853, 2.862383, 16.657819], [3.916177, 4.580934, 17.268816], [3.917267, 1.916829, 18.228467], [5.872255, 3.718393, 19.146506], [1.964621, 1.090583, 19.993841], [5.840619, 1.739813, 0.858611], [-0.020593, 3.541377, 1.77665], [-0.019503, 0.877273, 2.736301], [5.842021, 2.595823, 3.347298], [5.847397, 8.709873, 4.568064], [5.860186, 2.765202, 14.203869], [-0.001608, 4.481781, 13.620165], [3.905111, 1.815455, 12.638717], [5.857922, 3.610019, 11.7161], [5.857311, 0.979267, 10.899016], [3.902387, 2.729103, 10.002558], [5.855564, 4.47894, 9.1061], [5.854952, 1.848188, 8.289016], [-0.008437, 3.642751, 7.3664], [3.898282, 0.976425, 6.384951], [5.852688, 2.693004, 5.801248], [5.865478, 5.48711, 15.437052], [0.008703, 7.231772, 16.657819], [5.870227, 8.950322, 17.268816], [5.871317, 6.286218, 18.228467], [0.010105, 8.087782, 19.146506], [3.918671, 5.459971, 19.993841], [-0.021531, 6.109202, 0.858611], [1.933457, 7.910766, 1.77665], [1.934547, 5.246661, 2.736301], [-0.020129, 6.965212, 3.347298], [-0.014753, 4.340485, 4.568064], [-0.001964, 7.134591, 14.203869], [1.952442, 8.85117, 13.620165], [5.859161, 6.184844, 12.638717], [-0.004228, 7.979407, 11.7161], [-0.004839, 5.348656, 10.899016], [5.856437, 7.098492, 10.002558], [-0.006586, 8.848328, 9.1061], [-0.007198, 6.217576, 8.289016], [1.945613, 8.01214, 7.3664], [5.852332, 5.345814, 6.384951], [-0.009462, 7.062393, 5.801248]]}, "relaxed_by_dft_angstrom": {"symbols": ["Pd", "Pd", "Pd", "Pd", "Pd", "Pd", "Pd", "Pd", "Pd", "Pd", "Pd", "Pd", "Pd", "Pd", "Pd", "Pd", "Pd", "Pd", "Pd", "Pd", "Pd", "Pd", "Pd", "Pd", "Pd", "Pd", "Pd", "Pd", "Pd", "Pd", "Pd", "Pd", "Pd", "Pd", "Pd", "Pd", "Pd", "Pd", "Pd", "Pd", "Pd", "Pd", "Pd", "Pd", "Pd", "Pd", "Pd", "Pd", "Pd", "Pd", "Pd", "Pd", "Pd", "Pd", "Pd", "Pd", "Pd", "Pd", "Pd", "Pd", "Pd", "Pd", "Pd", "Pd", "Pd", "Pd", "Pd", "Pd", "Pd", "Pd", "Pd", "Pd", "Pd", "Pd", "Pd", "Pd", "Pd", "Pd", "Pd", "Pd", "Pd", "Pd", "Pd", "Pd", "Pd", "Pd", "Pd", "Pd"], "cell": [[7.8162, 0.0, 0.0], [0.0, 8.738777, 0.0], [-1.921483, 1.092347, 19.982565]], "positions": [[0.003328, 1.117722, 15.437052], [1.962753, 2.862383, 16.657819], [0.008077, 4.580934, 17.268816], [0.009167, 1.916829, 18.228467], [1.964155, 3.718393, 19.146506], [5.872721, 1.090583, 19.993841], [1.932519, 1.739813, 0.858611], [3.887507, 3.541377, 1.77665], [3.888597, 0.877273, 2.736301], [1.933921, 2.595823, 3.347298], [1.939297, 8.709873, 4.568064], [1.952086, 2.765202, 14.203869], [3.906492, 4.481781, 13.620165], [-0.002989, 1.815455, 12.638717], [1.949822, 3.610019, 11.7161], [1.949211, 0.979267, 10.899016], [-0.005713, 2.729103, 10.002558], [1.947464, 4.47894, 9.1061], [1.946852, 1.848188, 8.289016], [3.899663, 3.642751, 7.3664], [-0.009818, 0.976425, 6.384951], [1.944588, 2.693004, 5.801248], [1.957378, 5.48711, 15.437052], [3.916803, 7.231772, 16.657819], [1.962127, 8.950322, 17.268816], [1.963217, 6.286218, 18.228467], [3.918205, 8.087782, 19.146506], [0.010571, 5.459971, 19.993841], [3.886569, 6.109202, 0.858611], [5.841557, 7.910766, 1.77665], [5.842647, 5.246661, 2.736301], [3.887971, 6.965212, 3.347298], [3.893347, 4.340485, 4.568064], [3.906136, 7.134591, 14.203869], [5.860542, 8.85117, 13.620165], [1.951061, 6.184844, 12.638717], [3.903872, 7.979407, 11.7161], [3.903261, 5.348656, 10.899016], [1.948337, 7.098492, 10.002558], [3.901514, 8.848328, 9.1061], [3.900902, 6.217576, 8.289016], [5.853713, 8.01214, 7.3664], [1.944232, 5.345814, 6.384951], [3.898638, 7.062393, 5.801248], [3.911428, 1.117722, 15.437052], [5.870853, 2.862383, 16.657819], [3.916177, 4.580934, 17.268816], [3.917267, 1.916829, 18.228467], [5.872255, 3.718393, 19.146506], [1.964621, 1.090583, 19.993841], [5.840619, 1.739813, 0.858611], [-0.020593, 3.541377, 1.77665], [-0.019503, 0.877273, 2.736301], [5.842021, 2.595823, 3.347298], [5.847397, 8.709873, 4.568064], [5.860186, 2.765202, 14.203869], [-0.001608, 4.481781, 13.620165], [3.905111, 1.815455, 12.638717], [5.857922, 3.610019, 11.7161], [5.857311, 0.979267, 10.899016], [3.902387, 2.729103, 10.002558], [5.855564, 4.47894, 9.1061], [5.854952, 1.848188, 8.289016], [-0.008437, 3.642751, 7.3664], [3.898282, 0.976425, 6.384951], [5.852688, 2.693004, 5.801248], [5.865478, 5.48711, 15.437052], [0.008703, 7.231772, 16.657819], [5.870227, 8.950322, 17.268816], [5.871317, 6.286218, 18.228467], [0.010105, 8.087782, 19.146506], [3.918671, 5.459971, 19.993841], [-0.021531, 6.109202, 0.858611], [1.933457, 7.910766, 1.77665], [1.934547, 5.246661, 2.736301], [-0.020129, 6.965212, 3.347298], [-0.014753, 4.340485, 4.568064], [-0.001964, 7.134591, 14.203869], [1.952442, 8.85117, 13.620165], [5.859161, 6.184844, 12.638717], [-0.004228, 7.979407, 11.7161], [-0.004839, 5.348656, 10.899016], [5.856437, 7.098492, 10.002558], [-0.006586, 8.848328, 9.1061], [-0.007198, 6.217576, 8.289016], [1.945613, 8.01214, 7.3664], [5.852332, 5.345814, 6.384951], [-0.009462, 7.062393, 5.801248]]}}, {"cell": "Σ5(210) tilt boundary with one Rh", "site": "in place of one Pd, 0.2 Å from site 1, 9 neighbours at 2.43–2.69 Å and the next at 3.29", "energy_from_the_grain_eV": -0.174, "k_mesh": [4, 4, 2], "energy_eV": -614165.4694461521, "stress_GPa": [[2.5896, -0.0041, 0.0621], [-0.0041, 2.2478, -0.1077], [0.0621, -0.1077, 0.0226]], "total_site_moment_bohr_magnetons": 0.0, "start_made_by": "relaxation in the learned potential PET-OMat", "start_angstrom": {"symbols": ["Pd", "Pd", "Pd", "Pd", "Pd", "Pd", "Pd", "Pd", "Pd", "Pd", "Pd", "Pd", "Pd", "Pd", "Pd", "Pd", "Pd", "Pd", "Pd", "Pd", "Pd", "Pd", "Pd", "Pd", "Pd", "Pd", "Pd", "Pd", "Pd", "Pd", "Pd", "Pd", "Pd", "Pd", "Pd", "Pd", "Pd", "Pd", "Pd", "Pd", "Pd", "Pd", "Pd", "Rh", "Pd", "Pd", "Pd", "Pd", "Pd", "Pd", "Pd", "Pd", "Pd", "Pd", "Pd", "Pd", "Pd", "Pd", "Pd", "Pd", "Pd", "Pd", "Pd", "Pd", "Pd", "Pd", "Pd", "Pd", "Pd", "Pd", "Pd", "Pd", "Pd", "Pd", "Pd", "Pd", "Pd", "Pd", "Pd", "Pd", "Pd", "Pd", "Pd", "Pd", "Pd", "Pd", "Pd", "Pd"], "cell": [[7.8162, 0.0, 0.0], [0.0, 8.738777, 0.0], [-1.921483, 1.092347, 19.982565]], "positions": [[0.002076, 1.114364, 15.438062], [1.963595, 2.754282, 16.66251], [0.009352, 4.471181, 17.269171], [0.010118, 1.796216, 18.238663], [1.965993, 3.594021, 19.154281], [5.87518, 0.959626, 20.014097], [1.935803, 1.602363, 0.873364], [3.888777, 3.39086, 1.78399], [3.889898, 0.727359, 2.743848], [1.932756, 2.447524, 3.37193], [1.959905, 8.648929, 4.583254], [1.949203, 2.870454, 14.206321], [3.904697, 4.588187, 13.602456], [-0.004624, 1.926989, 12.640244], [1.949524, 3.723436, 11.709062], [1.947028, 1.090984, 10.904957], [-0.006666, 2.847194, 9.995683], [1.94778, 4.599023, 9.078014], [1.933197, 1.961107, 8.298171], [3.899065, 3.736717, 7.360437], [-0.010489, 1.078609, 6.365137], [1.914349, 2.810681, 5.813854], [1.957486, 5.483746, 15.443827], [3.91778, 7.125015, 16.680941], [1.963139, 8.840507, 17.266552], [1.964098, 6.171987, 18.253496], [3.914255, 7.966367, 19.175763], [0.016348, 5.333932, 20.009312], [3.888482, 5.987541, 0.922575], [5.825818, 7.767707, 1.812376], [5.84651, 5.104783, 2.741174], [3.890129, 6.791088, 3.480505], [3.893514, 4.223592, 4.534364], [3.904083, 7.232564, 14.224043], [5.858935, 8.954926, 13.612261], [1.951289, 6.292906, 12.644313], [3.902362, 8.086185, 11.731298], [3.902271, 5.464811, 10.874361], [1.950812, 7.209891, 10.008812], [3.900626, 8.966077, 9.118726], [3.900039, 6.32881, 8.255754], [5.849203, 8.124685, 7.375594], [2.03628, 5.497854, 6.271675], [3.896569, 7.311262, 5.864542], [3.912887, 1.114566, 15.439056], [5.87163, 2.75434, 16.664831], [3.917026, 4.470943, 17.269454], [3.918731, 1.796224, 18.238991], [5.874285, 3.593656, 19.15907], [1.96639, 0.963097, 20.005233], [5.841417, 1.602418, 0.872878], [-0.019029, 3.396071, 1.789977], [-0.017892, 0.732549, 2.749277], [5.846316, 2.447246, 3.371173], [5.826861, 8.650235, 4.58318], [5.858314, 2.870208, 14.207667], [-0.003329, 4.588636, 13.602274], [3.903395, 1.927494, 12.642651], [5.855843, 3.722738, 11.709607], [5.857257, 1.090986, 10.904379], [3.901458, 2.844233, 10.000471], [5.853289, 4.598715, 9.078541], [5.866631, 1.960643, 8.297722], [-0.009792, 3.809151, 7.347683], [3.897104, 1.116808, 6.383286], [5.879041, 2.809696, 5.8132], [5.865485, 5.483848, 15.443785], [0.009124, 7.125506, 16.678571], [5.871443, 8.839878, 17.275307], [5.872926, 6.170303, 18.251162], [0.018047, 7.966195, 19.174975], [3.917009, 5.334069, 20.009049], [-0.019489, 5.980334, 0.884461], [1.952206, 7.767343, 1.81279], [1.933455, 5.105005, 2.741681], [-0.019164, 6.839983, 3.373011], [-0.015047, 4.327126, 4.562834], [-0.004546, 7.232392, 14.220589], [1.950764, 8.955172, 13.615508], [5.85557, 6.292384, 12.644368], [-0.005137, 8.085632, 11.725874], [-0.006242, 5.461878, 10.888965], [5.851927, 7.210234, 10.008808], [-0.00722, 8.951073, 9.10031], [-0.008295, 6.330301, 8.286394], [1.948068, 8.124843, 7.376013], [5.75843, 5.497586, 6.269453], [-0.011362, 7.144779, 5.815184]]}, "relaxed_by_dft_angstrom": {"symbols": ["Pd", "Pd", "Pd", "Pd", "Pd", "Pd", "Pd", "Pd", "Pd", "Pd", "Pd", "Pd", "Pd", "Pd", "Pd", "Pd", "Pd", "Pd", "Pd", "Pd", "Pd", "Pd", "Pd", "Pd", "Pd", "Pd", "Pd", "Pd", "Pd", "Pd", "Pd", "Pd", "Pd", "Pd", "Pd", "Pd", "Pd", "Pd", "Pd", "Pd", "Pd", "Pd", "Pd", "Rh", "Pd", "Pd", "Pd", "Pd", "Pd", "Pd", "Pd", "Pd", "Pd", "Pd", "Pd", "Pd", "Pd", "Pd", "Pd", "Pd", "Pd", "Pd", "Pd", "Pd", "Pd", "Pd", "Pd", "Pd", "Pd", "Pd", "Pd", "Pd", "Pd", "Pd", "Pd", "Pd", "Pd", "Pd", "Pd", "Pd", "Pd", "Pd", "Pd", "Pd", "Pd", "Pd", "Pd", "Pd"], "cell": [[7.8162, 0.0, 0.0], [0.0, 8.738777, 0.0], [-1.921483, 1.092347, 19.982565]], "positions": [[0.000988, 1.119371, 15.439189], [1.963226, 2.746782, 16.66573], [0.010473, 4.464244, 17.259846], [0.01044, 1.791585, 18.240085], [1.965336, 3.590758, 19.154622], [5.87416, 0.957249, 20.010538], [1.935521, 1.60162, 0.873433], [3.889179, 3.392074, 1.788907], [3.890418, 0.729681, 2.748038], [1.930847, 2.444522, 3.371899], [1.959869, 8.654431, 4.580035], [1.950647, 2.878939, 14.205167], [3.905587, 4.592141, 13.613429], [-0.004845, 1.924169, 12.645432], [1.948094, 3.720132, 11.710102], [1.945431, 1.085742, 10.908687], [-0.007076, 2.847875, 10.000888], [1.944962, 4.608687, 9.082841], [1.934505, 1.968259, 8.302399], [3.898783, 3.749052, 7.371988], [-0.010444, 1.089705, 6.353359], [1.929861, 2.81694, 5.817605], [1.95653, 5.488664, 15.440717], [3.917475, 7.117963, 16.67896], [1.962765, 8.833066, 17.259621], [1.964112, 6.165604, 18.250618], [3.914843, 7.962177, 19.170869], [0.015529, 5.329119, 20.006512], [3.888334, 5.983961, 0.911002], [5.829031, 7.766466, 1.807912], [5.846448, 5.103013, 2.743383], [3.890257, 6.798184, 3.456208], [3.894207, 4.248069, 4.539944], [3.903439, 7.2419, 14.217372], [5.859093, 8.958204, 13.625255], [1.951505, 6.29219, 12.644933], [3.902304, 8.084932, 11.726025], [3.902054, 5.458183, 10.882019], [1.949468, 7.212737, 10.008564], [3.900566, 8.976708, 9.115653], [3.899915, 6.339887, 8.266048], [5.846588, 8.130774, 7.37293], [2.013645, 5.492581, 6.284631], [3.897444, 7.273385, 5.84419], [3.912692, 1.119834, 15.43922], [5.871417, 2.74932, 16.667955], [3.915131, 4.464204, 17.259966], [3.917515, 1.791526, 18.240275], [5.873422, 3.588957, 19.157123], [1.965793, 0.959923, 20.004863], [5.840553, 1.601615, 0.873536], [-0.018945, 3.3947, 1.787547], [-0.017336, 0.726726, 2.747637], [5.848696, 2.444047, 3.371881], [5.829548, 8.65365, 4.579483], [5.85701, 2.87676, 14.206443], [-0.004016, 4.591883, 13.616023], [3.903506, 1.925752, 12.644394], [5.856553, 3.720132, 11.710634], [5.858414, 1.085563, 10.908516], [3.901362, 2.845188, 10.003291], [5.855875, 4.608843, 9.082393], [5.865794, 1.968164, 8.302145], [-0.009363, 3.804541, 7.356381], [3.898054, 1.104404, 6.369842], [5.865674, 2.817677, 5.817442], [5.865166, 5.487442, 15.442843], [0.009246, 7.118058, 16.678117], [5.870941, 8.832984, 17.266385], [5.872193, 6.162044, 18.249006], [0.015954, 7.961849, 19.170416], [3.9164, 5.329195, 20.006627], [-0.019959, 5.97703, 0.880333], [1.949701, 7.7663, 1.808092], [1.934629, 5.103303, 2.743031], [-0.01833, 6.831465, 3.370624], [-0.013248, 4.310743, 4.560684], [-0.00351, 7.241899, 14.216209], [1.950927, 8.959638, 13.626851], [5.855355, 6.2925, 12.645361], [-0.005459, 8.082562, 11.724377], [-0.006506, 5.457407, 10.896075], [5.85299, 7.212809, 10.008361], [-0.007641, 8.960745, 9.100511], [-0.007856, 6.341727, 8.289608], [1.951017, 8.130978, 7.373291], [5.781522, 5.49295, 6.283289], [-0.010068, 7.1641, 5.814799]]}}, {"cell": "Σ5(210) tilt boundary with one Rh", "site": "in place of one Pd, 0.2 Å from site 2, 10 neighbours at 2.43–3.17 Å and the next at 3.72", "energy_from_the_grain_eV": -0.13, "k_mesh": [4, 4, 2], "energy_eV": -614165.425838779, "stress_GPa": [[2.5973, -0.0069, 0.0632], [-0.0069, 2.24, 0.2098], [0.0632, 0.2098, -0.0016]], "total_site_moment_bohr_magnetons": 0.0, "start_made_by": "relaxation in the learned potential PET-OMat", "start_angstrom": {"symbols": ["Pd", "Pd", "Pd", "Pd", "Pd", "Pd", "Pd", "Pd", "Pd", "Pd", "Pd", "Pd", "Pd", "Pd", "Pd", "Pd", "Pd", "Pd", "Pd", "Pd", "Pd", "Pd", "Pd", "Pd", "Pd", "Pd", "Pd", "Pd", "Pd", "Pd", "Pd", "Pd", "Pd", "Pd", "Pd", "Pd", "Pd", "Pd", "Pd", "Pd", "Pd", "Pd", "Pd", "Pd", "Pd", "Pd", "Pd", "Pd", "Pd", "Pd", "Pd", "Pd", "Pd", "Pd", "Pd", "Pd", "Pd", "Pd", "Pd", "Pd", "Pd", "Pd", "Pd", "Pd", "Pd", "Pd", "Pd", "Rh", "Pd", "Pd", "Pd", "Pd", "Pd", "Pd", "Pd", "Pd", "Pd", "Pd", "Pd", "Pd", "Pd", "Pd", "Pd", "Pd", "Pd", "Pd", "Pd", "Pd"], "cell": [[7.8162, 0.0, 0.0], [0.0, 8.738777, 0.0], [-1.921483, 1.092347, 19.982565]], "positions": [[0.003355, 1.170925, 15.420826], [1.978389, 2.700079, 16.6748], [0.007988, 4.409136, 17.267662], [0.009086, 1.778166, 18.236077], [1.974006, 3.56563, 19.160569], [5.873194, 0.934396, 19.976471], [1.932938, 1.590254, 0.870246], [3.888187, 3.392678, 1.788937], [3.887421, 0.731976, 2.718837], [1.93412, 2.455616, 3.367179], [1.940266, 8.673286, 4.562622], [1.953271, 2.928296, 14.223799], [3.905307, 4.643648, 13.631158], [-0.003492, 1.976288, 12.649469], [1.94943, 3.75744, 11.727131], [1.945511, 1.117167, 10.908611], [-0.005104, 2.863383, 10.008313], [1.948418, 4.607074, 9.108791], [1.947144, 1.965418, 8.296841], [3.900351, 3.758552, 7.372262], [-0.008835, 1.081929, 6.367266], [1.943821, 2.796372, 5.807692], [1.931984, 5.527515, 15.456664], [3.915736, 7.095222, 16.670844], [1.891057, 8.757997, 17.190947], [1.957173, 6.131521, 18.240286], [3.91846, 7.933894, 19.14703], [0.011373, 5.304841, 20.007969], [3.885876, 5.962121, 0.873182], [5.841506, 7.760484, 1.775353], [5.842654, 5.104891, 2.729525], [3.887313, 6.833569, 3.367173], [3.894924, 4.305899, 4.565206], [3.905121, 7.282533, 14.22079], [5.856591, 9.009385, 13.613446], [1.936247, 6.340646, 12.667625], [3.904315, 8.121004, 11.731364], [3.903456, 5.49046, 10.91604], [1.943891, 7.231434, 10.021166], [3.902011, 8.973705, 9.114633], [3.90159, 6.337173, 8.302831], [5.854542, 8.126528, 7.376035], [1.944382, 5.452697, 6.367768], [3.898123, 7.164411, 5.810894], [3.910849, 1.111016, 15.438698], [5.85372, 2.699109, 16.674761], [3.916432, 4.428962, 17.249152], [3.917017, 1.722303, 18.221107], [5.863656, 3.565635, 19.160472], [1.96528, 0.934485, 19.976229], [5.841422, 1.589985, 0.86339], [-0.021078, 3.392491, 1.789011], [-0.017904, 0.7318, 2.71972], [5.841825, 2.455123, 3.363401], [5.846626, 8.673124, 4.561165], [5.85687, 2.929434, 14.223885], [-0.00164, 4.64449, 13.61993], [3.904835, 1.973284, 12.651008], [5.858485, 3.757165, 11.727084], [5.861325, 1.117608, 10.908299], [3.902502, 2.863555, 10.011264], [5.855234, 4.606931, 9.109497], [5.855224, 1.965793, 8.296403], [-0.009107, 3.757527, 7.371367], [3.897385, 1.081433, 6.369904], [5.851273, 2.792895, 5.805609], [5.890929, 5.526631, 15.457469], [0.007213, 6.968479, 16.719453], [5.940024, 8.757965, 17.19257], [5.877033, 6.131863, 18.240791], [0.010679, 7.934571, 19.127667], [3.919284, 5.317051, 19.9856], [-0.01976, 5.961931, 0.872852], [1.933688, 7.754148, 1.764251], [1.934847, 5.104866, 2.737319], [-0.019515, 6.833002, 3.365548], [-0.016492, 4.305341, 4.564896], [-0.002796, 7.32297, 14.309969], [1.955225, 9.008761, 13.613148], [5.873228, 6.339768, 12.668414], [-0.004505, 8.115561, 11.762812], [-0.004825, 5.487294, 10.907094], [5.861565, 7.231582, 10.021351], [-0.00636, 8.973307, 9.115396], [-0.007313, 6.335714, 8.297333], [1.944931, 8.125487, 7.37669], [5.852544, 5.451634, 6.367273], [-0.010651, 7.165119, 5.807948]]}, "relaxed_by_dft_angstrom": {"symbols": ["Pd", "Pd", "Pd", "Pd", "Pd", "Pd", "Pd", "Pd", "Pd", "Pd", "Pd", "Pd", "Pd", "Pd", "Pd", "Pd", "Pd", "Pd", "Pd", "Pd", "Pd", "Pd", "Pd", "Pd", "Pd", "Pd", "Pd", "Pd", "Pd", "Pd", "Pd", "Pd", "Pd", "Pd", "Pd", "Pd", "Pd", "Pd", "Pd", "Pd", "Pd", "Pd", "Pd", "Pd", "Pd", "Pd", "Pd", "Pd", "Pd", "Pd", "Pd", "Pd", "Pd", "Pd", "Pd", "Pd", "Pd", "Pd", "Pd", "Pd", "Pd", "Pd", "Pd", "Pd", "Pd", "Pd", "Pd", "Rh", "Pd", "Pd", "Pd", "Pd", "Pd", "Pd", "Pd", "Pd", "Pd", "Pd", "Pd", "Pd", "Pd", "Pd", "Pd", "Pd", "Pd", "Pd", "Pd", "Pd"], "cell": [[7.8162, 0.0, 0.0], [0.0, 8.738777, 0.0], [-1.921483, 1.092347, 19.982565]], "positions": [[0.002865, 1.15996, 15.425325], [1.972302, 2.697716, 16.675583], [0.007786, 4.416824, 17.258193], [0.008628, 1.772087, 18.239994], [1.973172, 3.563235, 19.159648], [5.871048, 0.930676, 19.980916], [1.93264, 1.588736, 0.868657], [3.890652, 3.389917, 1.789869], [3.888855, 0.726775, 2.724691], [1.934127, 2.448625, 3.365744], [1.940961, 8.671215, 4.560458], [1.954695, 2.930575, 14.219329], [3.906044, 4.644711, 13.634087], [-0.003602, 1.971424, 12.652379], [1.948738, 3.75243, 11.724039], [1.945139, 1.112097, 10.910626], [-0.005789, 2.865394, 10.009995], [1.947257, 4.617721, 9.105635], [1.946022, 1.975712, 8.300147], [3.899636, 3.766316, 7.376115], [-0.008899, 1.086672, 6.352982], [1.945323, 2.803251, 5.810208], [1.937376, 5.522635, 15.454524], [3.916062, 7.083504, 16.671513], [1.904015, 8.761745, 17.194178], [1.954331, 6.128815, 18.238027], [3.91792, 7.928199, 19.148085], [0.0107, 5.300895, 20.008955], [3.885844, 5.959687, 0.87308], [5.841432, 7.757075, 1.780395], [5.8432, 5.100953, 2.738485], [3.884613, 6.82551, 3.368731], [3.895333, 4.301647, 4.562971], [3.904869, 7.287219, 14.216618], [5.858104, 9.006982, 13.622114], [1.937105, 6.335916, 12.667386], [3.903636, 8.117189, 11.727626], [3.903237, 5.483842, 10.917361], [1.94365, 7.232864, 10.02169], [3.901789, 8.985439, 9.111482], [3.901506, 6.347239, 8.30623], [5.855012, 8.134252, 7.380132], [1.945128, 5.457261, 6.353644], [3.899141, 7.174005, 5.815352], [3.911094, 1.120042, 15.437625], [5.859669, 2.697949, 16.675854], [3.915541, 4.422245, 17.246777], [3.916644, 1.722192, 18.225678], [5.86284, 3.563053, 19.159863], [1.965908, 0.930647, 19.980346], [5.840642, 1.586498, 0.864756], [-0.023197, 3.389835, 1.789589], [-0.018565, 0.726615, 2.725219], [5.842123, 2.448607, 3.365863], [5.847992, 8.6698, 4.559658], [5.855461, 2.930079, 14.219498], [-0.002122, 4.640842, 13.631754], [3.904608, 1.9696, 12.649657], [5.858446, 3.752432, 11.724138], [5.861104, 1.111952, 10.910717], [3.902487, 2.865583, 10.010851], [5.856012, 4.61756, 9.105595], [5.856504, 1.975901, 8.29998], [-0.00803, 3.765625, 7.374245], [3.898486, 1.086845, 6.358553], [5.852526, 2.802605, 5.810861], [5.884734, 5.521724, 15.455127], [0.007322, 6.995271, 16.701137], [5.926731, 8.761825, 17.195795], [5.878876, 6.128417, 18.23842], [0.00987, 7.930084, 19.129116], [3.918331, 5.314401, 19.990511], [-0.020488, 5.959317, 0.87235], [1.934058, 7.75482, 1.767289], [1.935576, 5.098994, 2.738893], [-0.016114, 6.825179, 3.366177], [-0.014348, 4.301572, 4.562092], [-0.002199, 7.317516, 14.293643], [1.954122, 9.007536, 13.621834], [5.872332, 6.335852, 12.668209], [-0.004284, 8.111617, 11.756505], [-0.005074, 5.481104, 10.911786], [5.861232, 7.23291, 10.021907], [-0.006546, 8.983884, 9.111093], [-0.007122, 6.34538, 8.300992], [1.944727, 8.133611, 7.380394], [5.852412, 5.457181, 6.354284], [-0.009623, 7.173187, 5.811697]]}}, {"cell": "Σ5(210) tilt boundary with one Rh", "site": "in place of one Pd, 0.0 Å from site 7, 12 neighbours at 2.60–2.85 Å and the next at 3.84", "energy_from_the_grain_eV": 0.006, "k_mesh": [4, 4, 2], "energy_eV": -614165.2931529429, "stress_GPa": [[2.5746, -0.0092, 0.0559], [-0.0092, 2.3522, -0.0216], [0.0559, -0.0216, -0.2041]], "total_site_moment_bohr_magnetons": 0.0, "start_made_by": "relaxation in the learned potential PET-OMat", "start_angstrom": {"symbols": ["Pd", "Pd", "Pd", "Pd", "Pd", "Pd", "Pd", "Pd", "Pd", "Pd", "Pd", "Pd", "Pd", "Pd", "Pd", "Pd", "Pd", "Pd", "Pd", "Pd", "Pd", "Pd", "Pd", "Pd", "Pd", "Pd", "Pd", "Pd", "Pd", "Pd", "Pd", "Pd", "Pd", "Pd", "Pd", "Pd", "Pd", "Pd", "Pd", "Pd", "Pd", "Pd", "Pd", "Pd", "Pd", "Pd", "Pd", "Pd", "Pd", "Pd", "Pd", "Pd", "Pd", "Pd", "Pd", "Pd", "Pd", "Pd", "Pd", "Pd", "Pd", "Pd", "Pd", "Pd", "Pd", "Pd", "Pd", "Pd", "Pd", "Pd", "Pd", "Pd", "Pd", "Pd", "Pd", "Pd", "Pd", "Pd", "Pd", "Pd", "Pd", "Pd", "Pd", "Pd", "Rh", "Pd", "Pd", "Pd"], "cell": [[7.8162, 0.0, 0.0], [0.0, 8.738777, 0.0], [-1.921483, 1.092347, 19.982565]], "positions": [[0.002407, 1.122373, 15.442083], [1.962694, 2.865466, 16.661875], [0.008472, 4.583864, 17.27319], [0.009927, 1.917795, 18.234542], [1.965078, 3.718328, 19.153556], [5.873697, 1.089746, 19.999158], [1.933538, 1.738383, 0.86596], [3.888004, 3.539721, 1.78781], [3.888815, 0.875376, 2.744163], [1.933052, 2.593105, 3.35515], [1.937288, 8.717858, 4.582023], [1.954062, 2.765113, 14.206491], [3.905292, 4.482155, 13.614976], [-0.003675, 1.815003, 12.644117], [1.948821, 3.607704, 11.716089], [1.948264, 0.974671, 10.901972], [-0.005637, 2.719378, 10.007242], [1.929186, 4.494779, 9.10599], [1.945643, 1.854068, 8.292135], [3.899789, 3.653508, 7.374441], [-0.009697, 0.998648, 6.396077], [1.943238, 2.715341, 5.8071], [1.95786, 5.487629, 15.438571], [3.916444, 7.234139, 16.659392], [1.96271, 8.953262, 17.273578], [1.964344, 6.287285, 18.234092], [3.919036, 8.087302, 19.152675], [0.011829, 5.45944, 20.000233], [3.887788, 6.108597, 0.867457], [5.84498, 7.908768, 1.786488], [5.841887, 5.244423, 2.742153], [3.889352, 6.967559, 3.356667], [3.893745, 4.362602, 4.587933], [3.904748, 7.134575, 14.202926], [5.860068, 8.850494, 13.6253], [1.94887, 6.185774, 12.638155], [3.90335, 7.970097, 11.706191], [3.902982, 5.348041, 10.897839], [1.929603, 7.093227, 9.994765], [3.901217, 8.852978, 9.109543], [3.900107, 6.223548, 8.298821], [5.861076, 8.009695, 7.382043], [1.930765, 5.364706, 6.418377], [3.897898, 7.069365, 5.811571], [3.91111, 1.11933, 15.440164], [5.871726, 2.864545, 16.661736], [3.916288, 4.583339, 17.272676], [3.917308, 1.918125, 18.233645], [5.873196, 3.718409, 19.152392], [1.965975, 1.08945, 20.001853], [5.841654, 1.738422, 0.865587], [-0.020048, 3.53996, 1.78469], [-0.018786, 0.874372, 2.741407], [5.84394, 2.592331, 3.354827], [5.84966, 8.717651, 4.582376], [5.855273, 2.764996, 14.20632], [-0.002638, 4.480399, 13.613583], [3.903967, 1.810188, 12.635959], [5.858065, 3.607195, 11.716029], [5.857515, 0.974899, 10.902035], [3.902139, 2.739088, 9.999383], [5.873228, 4.495202, 9.10637], [5.855646, 1.854365, 8.292365], [-0.0089, 3.666416, 7.378711], [3.897892, 0.982519, 6.395517], [5.853075, 2.714465, 5.806793], [5.863571, 5.486825, 15.438219], [0.009508, 7.234993, 16.664057], [5.870035, 8.952449, 17.273998], [5.870963, 6.286784, 18.231907], [0.011288, 8.087746, 19.154331], [3.919645, 5.459188, 20.000237], [-0.020683, 6.106992, 0.865113], [1.931302, 7.9087, 1.787378], [1.936384, 5.245334, 2.742456], [-0.020452, 6.962779, 3.364297], [-0.014903, 4.357103, 4.576599], [-0.003904, 7.129897, 14.210648], [1.950586, 8.850439, 13.626501], [5.859359, 6.185345, 12.638293], [-0.004555, 7.980435, 11.725836], [-0.005583, 5.352105, 10.888319], [5.874408, 7.093664, 9.994765], [-0.006799, 8.837235, 9.105258], [-0.007713, 6.226471, 8.292348], [1.937482, 8.009239, 7.382099], [5.865575, 5.364888, 6.41775], [-0.009386, 7.082675, 5.823759]]}, "relaxed_by_dft_angstrom": {"symbols": ["Pd", "Pd", "Pd", "Pd", "Pd", "Pd", "Pd", "Pd", "Pd", "Pd", "Pd", "Pd", "Pd", "Pd", "Pd", "Pd", "Pd", "Pd", "Pd", "Pd", "Pd", "Pd", "Pd", "Pd", "Pd", "Pd", "Pd", "Pd", "Pd", "Pd", "Pd", "Pd", "Pd", "Pd", "Pd", "Pd", "Pd", "Pd", "Pd", "Pd", "Pd", "Pd", "Pd", "Pd", "Pd", "Pd", "Pd", "Pd", "Pd", "Pd", "Pd", "Pd", "Pd", "Pd", "Pd", "Pd", "Pd", "Pd", "Pd", "Pd", "Pd", "Pd", "Pd", "Pd", "Pd", "Pd", "Pd", "Pd", "Pd", "Pd", "Pd", "Pd", "Pd", "Pd", "Pd", "Pd", "Pd", "Pd", "Pd", "Pd", "Pd", "Pd", "Pd", "Pd", "Rh", "Pd", "Pd", "Pd"], "cell": [[7.8162, 0.0, 0.0], [0.0, 8.738777, 0.0], [-1.921483, 1.092347, 19.982565]], "positions": [[0.002623, 1.122711, 15.444631], [1.961991, 2.867962, 16.662603], [0.008332, 4.585745, 17.269728], [0.00944, 1.917581, 18.234694], [1.964572, 3.71854, 19.152578], [5.872752, 1.090042, 20.000276], [1.93352, 1.738716, 0.865995], [3.888207, 3.540994, 1.787328], [3.889308, 0.873821, 2.749672], [1.933548, 2.592956, 3.353576], [1.938309, 8.716465, 4.581288], [1.9524, 2.761154, 14.202546], [3.905349, 4.476342, 13.630364], [-0.004123, 1.80619, 12.642279], [1.948285, 3.598937, 11.713476], [1.949152, 0.967448, 10.904219], [-0.006213, 2.718347, 10.00657], [1.930622, 4.504554, 9.104408], [1.944658, 1.864835, 8.295643], [3.900052, 3.658037, 7.375577], [-0.009175, 0.999295, 6.385733], [1.94487, 2.713468, 5.8109], [1.95592, 5.486326, 15.438644], [3.916814, 7.236338, 16.658123], [1.963089, 8.954283, 17.270552], [1.96452, 6.286963, 18.232578], [3.919109, 8.087301, 19.150929], [0.010858, 5.460038, 20.00088], [3.887656, 6.108233, 0.865985], [5.845471, 7.90871, 1.785929], [5.844814, 5.244977, 2.749591], [3.888513, 6.963431, 3.352974], [3.894361, 4.362226, 4.58777], [3.904163, 7.131932, 14.197021], [5.860011, 8.845582, 13.637076], [1.94884, 6.176985, 12.637122], [3.90295, 7.960171, 11.700861], [3.902566, 5.339121, 10.902329], [1.930317, 7.09394, 9.995475], [3.901385, 8.864406, 9.108848], [3.901027, 6.232543, 8.300651], [5.858183, 8.017964, 7.382703], [1.938462, 5.364073, 6.404806], [3.899385, 7.076391, 5.812202], [3.909964, 1.120675, 15.441127], [5.872067, 2.868794, 16.661948], [3.915749, 4.584414, 17.267149], [3.917389, 1.918288, 18.233583], [5.872488, 3.718477, 19.151379], [1.965358, 1.089529, 20.002886], [5.840564, 1.738486, 0.86593], [-0.020155, 3.539933, 1.783501], [-0.018823, 0.875542, 2.747801], [5.843169, 2.592696, 3.353677], [5.850481, 8.716411, 4.581242], [5.856661, 2.760566, 14.202216], [-0.003336, 4.476283, 13.618424], [3.903819, 1.801041, 12.635355], [5.857426, 3.599088, 11.713431], [5.855804, 0.967473, 10.904336], [3.901949, 2.743827, 9.997925], [5.872212, 4.50466, 9.10423], [5.857262, 1.8649, 8.29565], [-0.007978, 3.679595, 7.378602], [3.898951, 0.984235, 6.387443], [5.854254, 2.713768, 5.810943], [5.864692, 5.48758, 15.439583], [0.009237, 7.238562, 16.66484], [5.869107, 8.954586, 17.268524], [5.870417, 6.287147, 18.23189], [0.009854, 8.087584, 19.153457], [3.91916, 5.459331, 20.000676], [-0.021638, 6.108336, 0.868086], [1.930713, 7.908904, 1.786228], [1.933905, 5.24513, 2.748862], [-0.019652, 6.966098, 3.369237], [-0.013481, 4.353976, 4.575372], [-0.003187, 7.126431, 14.206791], [1.950246, 8.84591, 13.636701], [5.858916, 6.177235, 12.637519], [-0.005266, 7.972625, 11.722825], [-0.00571, 5.343222, 10.888814], [5.873576, 7.093932, 9.995421], [-0.006833, 8.844854, 9.101881], [-0.007184, 6.23831, 8.295238], [1.941933, 8.017945, 7.382893], [5.859574, 5.364254, 6.404423], [-0.008217, 7.076137, 5.834327]]}}, {"cell": "Σ5(210) tilt boundary with one Rh", "site": "interstitial, 9 neighbours at 2.44–2.72 Å and the next at 3.24", "energy_from_the_grain_eV": 0.053, "k_mesh": [4, 4, 2], "energy_eV": -621150.8957555661, "stress_GPa": [[0.5343, -0.0071, 0.0639], [-0.0071, 0.624, -0.0291], [0.0639, -0.0291, -2.4195]], "total_site_moment_bohr_magnetons": 0.0, "start_made_by": "relaxation in the learned potential PET-OMat", "start_angstrom": {"symbols": ["Pd", "Pd", "Pd", "Pd", "Pd", "Pd", "Pd", "Pd", "Pd", "Pd", "Pd", "Pd", "Pd", "Pd", "Pd", "Pd", "Pd", "Pd", "Pd", "Pd", "Pd", "Pd", "Pd", "Pd", "Pd", "Pd", "Pd", "Pd", "Pd", "Pd", "Pd", "Pd", "Pd", "Pd", "Pd", "Pd", "Pd", "Pd", "Pd", "Pd", "Pd", "Pd", "Pd", "Pd", "Pd", "Pd", "Pd", "Pd", "Pd", "Pd", "Pd", "Pd", "Pd", "Pd", "Pd", "Pd", "Pd", "Pd", "Pd", "Pd", "Pd", "Pd", "Pd", "Pd", "Pd", "Pd", "Pd", "Pd", "Pd", "Pd", "Pd", "Pd", "Pd", "Pd", "Pd", "Pd", "Pd", "Pd", "Pd", "Pd", "Pd", "Pd", "Pd", "Pd", "Pd", "Pd", "Pd", "Pd", "Rh"], "cell": [[7.8162, 0.0, 0.0], [0.0, 8.738777, 0.0], [-1.921483, 1.092347, 19.982565]], "positions": [[0.00986, 1.018969, 15.44019], [1.861483, 2.761234, 16.715936], [0.014678, 4.55727, 17.338205], [0.014443, 1.829092, 18.298382], [1.928537, 3.65921, 19.230695], [5.86587, 1.02513, 20.025705], [1.941027, 1.672837, 0.917878], [3.885561, 3.501014, 1.842667], [3.89927, 0.832841, 2.751631], [1.941522, 2.544574, 3.388899], [1.943099, 8.728449, 4.568569], [1.864906, 2.769421, 14.171539], [3.913104, 4.590698, 13.257854], [0.005884, 1.837834, 12.591828], [1.920884, 3.655853, 11.653331], [1.971779, 1.02452, 10.879659], [0.001993, 2.779649, 9.965775], [1.951913, 4.553144, 9.059844], [1.961204, 1.91892, 8.289767], [3.910307, 3.723424, 7.366679], [-0.00204, 1.072511, 6.368917], [1.95122, 2.784958, 5.824897], [1.974944, 5.449088, 15.437729], [3.92349, 7.115881, 16.683593], [1.970304, 8.864333, 17.305635], [1.933178, 6.257046, 18.301242], [3.925796, 8.020302, 19.17161], [0.018109, 5.414935, 20.079032], [3.888829, 6.066389, 0.909244], [5.849157, 7.858016, 1.805019], [5.850876, 5.211529, 2.813569], [3.891969, 6.929375, 3.366426], [3.896901, 4.346647, 4.591823], [3.913928, 7.123979, 14.19793], [5.868421, 8.868128, 13.58126], [1.926632, 6.265106, 12.576235], [3.912119, 8.022708, 11.704856], [3.910816, 5.428849, 10.787367], [1.955664, 7.173152, 9.958566], [3.910779, 8.916222, 9.085568], [3.909487, 6.300183, 8.238353], [5.86098, 8.105328, 7.350025], [1.955206, 5.445335, 6.349614], [3.906264, 7.174612, 5.791673], [3.918679, 0.917463, 15.442259], [5.979697, 2.766086, 16.715527], [3.926105, 4.58974, 17.653613], [3.923361, 1.856662, 18.243075], [5.92318, 3.659192, 19.232334], [1.985891, 1.025192, 20.025784], [5.847614, 1.692175, 0.880975], [-0.003635, 3.500817, 1.843351], [-0.015235, 0.834423, 2.748458], [5.849072, 2.547625, 3.368343], [5.858757, 8.730666, 4.56884], [5.963871, 2.76557, 14.170745], [0.005278, 4.555846, 13.547414], [3.913007, 1.860229, 12.642115], [5.90374, 3.656151, 11.654328], [5.852082, 1.025169, 10.878722], [3.911952, 2.792663, 9.998097], [5.867828, 4.554284, 9.060502], [5.857651, 1.920262, 8.284128], [-0.003274, 3.727827, 7.358288], [3.906104, 1.074285, 6.364688], [5.859908, 2.782099, 5.809624], [5.860507, 5.447508, 15.439679], [0.015025, 7.164798, 16.667165], [5.874759, 8.86608, 17.304102], [5.915809, 6.259034, 18.303147], [0.016922, 8.027607, 19.182688], [3.927201, 5.433176, 20.131611], [-0.008369, 6.067364, 0.913196], [1.939914, 7.857925, 1.801818], [1.941401, 5.209434, 2.796119], [-0.009987, 6.933185, 3.374453], [-0.00281, 4.349818, 4.591363], [0.005111, 7.162844, 14.20212], [1.960337, 8.869165, 13.58336], [5.898654, 6.264631, 12.576189], [0.004198, 8.029585, 11.688211], [0.003549, 5.413655, 10.831267], [5.865982, 7.17317, 9.959022], [0.001134, 8.919335, 9.085272], [0.000792, 6.298405, 8.256823], [1.954188, 8.105991, 7.350265], [5.85679, 5.44312, 6.344415], [-0.003063, 7.164414, 5.805251], [3.916974, 3.546417, 15.456736]]}, "relaxed_by_dft_angstrom": {"symbols": ["Pd", "Pd", "Pd", "Pd", "Pd", "Pd", "Pd", "Pd", "Pd", "Pd", "Pd", "Pd", "Pd", "Pd", "Pd", "Pd", "Pd", "Pd", "Pd", "Pd", "Pd", "Pd", "Pd", "Pd", "Pd", "Pd", "Pd", "Pd", "Pd", "Pd", "Pd", "Pd", "Pd", "Pd", "Pd", "Pd", "Pd", "Pd", "Pd", "Pd", "Pd", "Pd", "Pd", "Pd", "Pd", "Pd", "Pd", "Pd", "Pd", "Pd", "Pd", "Pd", "Pd", "Pd", "Pd", "Pd", "Pd", "Pd", "Pd", "Pd", "Pd", "Pd", "Pd", "Pd", "Pd", "Pd", "Pd", "Pd", "Pd", "Pd", "Pd", "Pd", "Pd", "Pd", "Pd", "Pd", "Pd", "Pd", "Pd", "Pd", "Pd", "Pd", "Pd", "Pd", "Pd", "Pd", "Pd", "Pd", "Rh"], "cell": [[7.8162, 0.0, 0.0], [0.0, 8.738777, 0.0], [-1.921483, 1.092347, 19.982565]], "positions": [[0.010034, 1.019742, 15.438968], [1.852042, 2.76779, 16.715459], [0.014547, 4.565334, 17.333157], [0.013948, 1.825644, 18.29988], [1.924713, 3.661949, 19.231851], [5.866688, 1.024355, 20.021786], [1.9396, 1.670419, 0.916231], [3.885895, 3.499672, 1.844788], [3.898846, 0.828606, 2.752327], [1.94155, 2.538501, 3.387826], [1.946467, 8.724716, 4.564388], [1.86097, 2.772762, 14.167226], [3.911811, 4.592412, 13.255483], [0.005833, 1.831055, 12.589713], [1.916747, 3.654204, 11.648328], [1.971314, 1.018204, 10.884927], [0.001471, 2.777387, 9.96818], [1.952365, 4.560546, 9.056008], [1.961424, 1.92612, 8.293739], [3.911124, 3.728214, 7.370436], [-0.000517, 1.069749, 6.358047], [1.953866, 2.785534, 5.828123], [1.983403, 5.456901, 15.437419], [3.922966, 7.121371, 16.68331], [1.967416, 8.864564, 17.301611], [1.930944, 6.256785, 18.302269], [3.92508, 8.02116, 19.168008], [0.017464, 5.41681, 20.087774], [3.886057, 6.064478, 0.909899], [5.850378, 7.856434, 1.79822], [5.8513, 5.207468, 2.821056], [3.896604, 6.929856, 3.364352], [3.899443, 4.345226, 4.592649], [3.913159, 7.127096, 14.190611], [5.869909, 8.865394, 13.590705], [1.92345, 6.259538, 12.576296], [3.911998, 8.01827, 11.704194], [3.910413, 5.425587, 10.789242], [1.952965, 7.172868, 9.961155], [3.910605, 8.923784, 9.086976], [3.909617, 6.307239, 8.24654], [5.85876, 8.110558, 7.353038], [1.953284, 5.442949, 6.339017], [3.907542, 7.165265, 5.797202], [3.917819, 0.90872, 15.442582], [5.990295, 2.771221, 16.713808], [3.92444, 4.598328, 17.655573], [3.92367, 1.86205, 18.232132], [5.925658, 3.661962, 19.232023], [1.983766, 1.024429, 20.021903], [5.847427, 1.691014, 0.876865], [-0.003792, 3.499075, 1.845307], [-0.014273, 0.829188, 2.752468], [5.849279, 2.540272, 3.365461], [5.857243, 8.726844, 4.564666], [5.969344, 2.769853, 14.165962], [0.005621, 4.560399, 13.557962], [3.913059, 1.860307, 12.648815], [5.906215, 3.654625, 11.649748], [5.851778, 1.018872, 10.884539], [3.911414, 2.793002, 10.002001], [5.866576, 4.561062, 9.05758], [5.857637, 1.927246, 8.287857], [-0.003373, 3.72973, 7.361548], [3.9062, 1.068849, 6.35406], [5.860584, 2.781512, 5.812446], [5.852686, 5.457769, 15.438657], [0.01515, 7.166459, 16.665604], [5.877152, 8.865441, 17.299346], [5.917149, 6.258194, 18.303506], [0.016602, 8.02768, 19.180259], [3.92667, 5.434482, 20.134236], [-0.006474, 6.064932, 0.912896], [1.939283, 7.853512, 1.802123], [1.942542, 5.208125, 2.815801], [-0.013515, 6.930567, 3.37293], [-0.003362, 4.346181, 4.591417], [0.005141, 7.164469, 14.200166], [1.958136, 8.866369, 13.591257], [5.901129, 6.258598, 12.577264], [0.003356, 8.025695, 11.686017], [0.002803, 5.407561, 10.827281], [5.867474, 7.17272, 9.961715], [0.000915, 8.92654, 9.082071], [0.000524, 6.307178, 8.25719], [1.957171, 8.110335, 7.353817], [5.859956, 5.440577, 6.334871], [-0.001555, 7.165864, 5.809214], [3.917992, 3.539458, 15.459338]]}}, {"cell": "clean Σ9(221) tilt boundary", "k_mesh": [4, 4, 2], "energy_eV": -670623.1949823946, "stress_GPa": [[1.4037, -0.0, 0.0], [-0.0, 0.1951, 0.0384], [0.0, 0.0384, -0.5038]], "total_site_moment_bohr_magnetons": 0.0, "start_made_by": "relaxation in the learned potential PET-OMat", "start_angstrom": {"symbols": ["Pd", "Pd", "Pd", "Pd", "Pd", "Pd", "Pd", "Pd", "Pd", "Pd", "Pd", "Pd", "Pd", "Pd", "Pd", "Pd", "Pd", "Pd", "Pd", "Pd", "Pd", "Pd", "Pd", "Pd", "Pd", "Pd", "Pd", "Pd", "Pd", "Pd", "Pd", "Pd", "Pd", "Pd", "Pd", "Pd", "Pd", "Pd", "Pd", "Pd", "Pd", "Pd", "Pd", "Pd", "Pd", "Pd", "Pd", "Pd", "Pd", "Pd", "Pd", "Pd", "Pd", "Pd", "Pd", "Pd", "Pd", "Pd", "Pd", "Pd", "Pd", "Pd", "Pd", "Pd", "Pd", "Pd", "Pd", "Pd", "Pd", "Pd", "Pd", "Pd", "Pd", "Pd", "Pd", "Pd", "Pd", "Pd", "Pd", "Pd", "Pd", "Pd", "Pd", "Pd", "Pd", "Pd", "Pd", "Pd", "Pd", "Pd", "Pd", "Pd", "Pd", "Pd", "Pd", "Pd"], "cell": [[8.290332, -0.0, -0.0], [0.0, 8.290332, -0.0], [-0.0, -0.829033, 21.45435]], "positions": [[0.69527, 4.89909, 16.166344], [2.076992, 0.810396, 17.327598], [0.69527, 3.049759, 17.936848], [2.076992, 5.432188, 18.452861], [0.69527, -0.615009, 19.150473], [2.076992, 1.679706, 19.903802], [0.69527, 4.024888, 20.475578], [2.076992, 6.334565, 21.094363], [0.69527, 1.134048, 0.386601], [2.076992, 3.443725, 1.005386], [0.69527, 5.788907, 1.577162], [2.076992, 8.083622, 2.330491], [0.69527, 2.036425, 3.028103], [2.076992, 4.418855, 3.544117], [0.69527, 6.658217, 4.153366], [2.076992, 2.569524, 5.31462], [2.076992, 7.167087, 15.620691], [0.69527, 1.235042, 15.027738], [2.076992, 3.478372, 14.340976], [0.69527, 5.801239, 13.632337], [2.076992, -0.168265, 13.031997], [0.69527, 2.124905, 12.386437], [2.076992, 4.421318, 11.703993], [0.69527, 6.730437, 11.05559], [2.076992, 0.738176, 10.425375], [0.69527, 3.047296, 9.776971], [2.076992, 5.343708, 9.094527], [0.69527, 7.636878, 8.448967], [2.076992, 1.667375, 7.848627], [0.69527, 3.990242, 7.139988], [2.076992, 6.233572, 6.453226], [0.69527, 0.301526, 5.860273], [3.458714, 4.89909, 16.166344], [4.840436, 0.810396, 17.327598], [3.458714, 3.049759, 17.936848], [4.840436, 5.432188, 18.452861], [3.458714, -0.615009, 19.150473], [4.840436, 1.679706, 19.903802], [3.458714, 4.024888, 20.475578], [4.840436, 6.334565, 21.094363], [3.458714, 1.134048, 0.386601], [4.840436, 3.443725, 1.005386], [3.458714, 5.788907, 1.577162], [4.840436, 8.083622, 2.330491], [3.458714, 2.036425, 3.028103], [4.840436, 4.418855, 3.544117], [3.458714, 6.658217, 4.153366], [4.840436, 2.569524, 5.31462], [4.840436, 7.167087, 15.620691], [3.458714, 1.235042, 15.027738], [4.840436, 3.478372, 14.340976], [3.458714, 5.801239, 13.632337], [4.840436, -0.168265, 13.031997], [3.458714, 2.124905, 12.386437], [4.840436, 4.421318, 11.703993], [3.458714, 6.730437, 11.05559], [4.840436, 0.738176, 10.425375], [3.458714, 3.047296, 9.776971], [4.840436, 5.343708, 9.094527], [3.458714, 7.636878, 8.448967], [4.840436, 1.667375, 7.848627], [3.458714, 3.990242, 7.139988], [4.840436, 6.233572, 6.453226], [3.458714, 0.301526, 5.860273], [6.222158, 4.89909, 16.166344], [7.60388, 0.810396, 17.327598], [6.222158, 3.049759, 17.936848], [7.60388, 5.432188, 18.452861], [6.222158, -0.615009, 19.150473], [7.60388, 1.679706, 19.903802], [6.222158, 4.024888, 20.475578], [7.60388, 6.334565, 21.094363], [6.222158, 1.134048, 0.386601], [7.60388, 3.443725, 1.005386], [6.222158, 5.788907, 1.577162], [7.60388, 8.083622, 2.330491], [6.222158, 2.036425, 3.028103], [7.60388, 4.418855, 3.544117], [6.222158, 6.658217, 4.153366], [7.60388, 2.569524, 5.31462], [7.60388, 7.167087, 15.620691], [6.222158, 1.235042, 15.027738], [7.60388, 3.478372, 14.340976], [6.222158, 5.801239, 13.632337], [7.60388, -0.168265, 13.031997], [6.222158, 2.124905, 12.386437], [7.60388, 4.421318, 11.703993], [6.222158, 6.730437, 11.05559], [7.60388, 0.738176, 10.425375], [6.222158, 3.047296, 9.776971], [7.60388, 5.343708, 9.094527], [6.222158, 7.636878, 8.448967], [7.60388, 1.667375, 7.848627], [6.222158, 3.990242, 7.139988], [7.60388, 6.233572, 6.453226], [6.222158, 0.301526, 5.860273]]}, "relaxed_by_dft_angstrom": {"symbols": ["Pd", "Pd", "Pd", "Pd", "Pd", "Pd", "Pd", "Pd", "Pd", "Pd", "Pd", "Pd", "Pd", "Pd", "Pd", "Pd", "Pd", "Pd", "Pd", "Pd", "Pd", "Pd", "Pd", "Pd", "Pd", "Pd", "Pd", "Pd", "Pd", "Pd", "Pd", "Pd", "Pd", "Pd", "Pd", "Pd", "Pd", "Pd", "Pd", "Pd", "Pd", "Pd", "Pd", "Pd", "Pd", "Pd", "Pd", "Pd", "Pd", "Pd", "Pd", "Pd", "Pd", "Pd", "Pd", "Pd", "Pd", "Pd", "Pd", "Pd", "Pd", "Pd", "Pd", "Pd", "Pd", "Pd", "Pd", "Pd", "Pd", "Pd", "Pd", "Pd", "Pd", "Pd", "Pd", "Pd", "Pd", "Pd", "Pd", "Pd", "Pd", "Pd", "Pd", "Pd", "Pd", "Pd", "Pd", "Pd", "Pd", "Pd", "Pd", "Pd", "Pd", "Pd", "Pd", "Pd"], "cell": [[8.290332, 0.0, 0.0], [0.0, 8.290332, 0.0], [0.0, -0.829033, 21.45435]], "positions": [[0.69527, 4.89909, 16.166344], [2.076992, 0.810396, 17.327598], [0.69527, 3.049759, 17.936848], [2.076992, 5.432188, 18.452861], [0.69527, -0.615009, 19.150473], [2.076992, 1.679706, 19.903802], [0.69527, 4.024888, 20.475578], [2.076992, 6.334565, 21.094363], [0.69527, 1.134048, 0.386601], [2.076992, 3.443725, 1.005386], [0.69527, 5.788907, 1.577162], [2.076992, 8.083622, 2.330491], [0.69527, 2.036425, 3.028103], [2.076992, 4.418855, 3.544117], [0.69527, 6.658217, 4.153366], [2.076992, 2.569524, 5.31462], [2.076992, 7.167087, 15.620691], [0.69527, 1.235042, 15.027738], [2.076992, 3.478372, 14.340976], [0.69527, 5.801239, 13.632337], [2.076992, -0.168265, 13.031997], [0.69527, 2.124905, 12.386437], [2.076992, 4.421318, 11.703993], [0.69527, 6.730437, 11.05559], [2.076992, 0.738176, 10.425375], [0.69527, 3.047296, 9.776971], [2.076992, 5.343708, 9.094527], [0.69527, 7.636878, 8.448967], [2.076992, 1.667375, 7.848627], [0.69527, 3.990242, 7.139988], [2.076992, 6.233572, 6.453226], [0.69527, 0.301526, 5.860273], [3.458714, 4.89909, 16.166344], [4.840436, 0.810396, 17.327598], [3.458714, 3.049759, 17.936848], [4.840436, 5.432188, 18.452861], [3.458714, -0.615009, 19.150473], [4.840436, 1.679706, 19.903802], [3.458714, 4.024888, 20.475578], [4.840436, 6.334565, 21.094363], [3.458714, 1.134048, 0.386601], [4.840436, 3.443725, 1.005386], [3.458714, 5.788907, 1.577162], [4.840436, 8.083622, 2.330491], [3.458714, 2.036425, 3.028103], [4.840436, 4.418855, 3.544117], [3.458714, 6.658217, 4.153366], [4.840436, 2.569524, 5.31462], [4.840436, 7.167087, 15.620691], [3.458714, 1.235042, 15.027738], [4.840436, 3.478372, 14.340976], [3.458714, 5.801239, 13.632337], [4.840436, -0.168265, 13.031997], [3.458714, 2.124905, 12.386437], [4.840436, 4.421318, 11.703993], [3.458714, 6.730437, 11.05559], [4.840436, 0.738176, 10.425375], [3.458714, 3.047296, 9.776971], [4.840436, 5.343708, 9.094527], [3.458714, 7.636878, 8.448967], [4.840436, 1.667375, 7.848627], [3.458714, 3.990242, 7.139988], [4.840436, 6.233572, 6.453226], [3.458714, 0.301526, 5.860273], [6.222158, 4.89909, 16.166344], [7.60388, 0.810396, 17.327598], [6.222158, 3.049759, 17.936848], [7.60388, 5.432188, 18.452861], [6.222158, -0.615009, 19.150473], [7.60388, 1.679706, 19.903802], [6.222158, 4.024888, 20.475578], [7.60388, 6.334565, 21.094363], [6.222158, 1.134048, 0.386601], [7.60388, 3.443725, 1.005386], [6.222158, 5.788907, 1.577162], [7.60388, 8.083622, 2.330491], [6.222158, 2.036425, 3.028103], [7.60388, 4.418855, 3.544117], [6.222158, 6.658217, 4.153366], [7.60388, 2.569524, 5.31462], [7.60388, 7.167087, 15.620691], [6.222158, 1.235042, 15.027738], [7.60388, 3.478372, 14.340976], [6.222158, 5.801239, 13.632337], [7.60388, -0.168265, 13.031997], [6.222158, 2.124905, 12.386437], [7.60388, 4.421318, 11.703993], [6.222158, 6.730437, 11.05559], [7.60388, 0.738176, 10.425375], [6.222158, 3.047296, 9.776971], [7.60388, 5.343708, 9.094527], [6.222158, 7.636878, 8.448967], [7.60388, 1.667375, 7.848627], [6.222158, 3.990242, 7.139988], [7.60388, 6.233572, 6.453226], [6.222158, 0.301526, 5.860273]]}}, {"cell": "Σ9(221) tilt boundary with one Rh", "site": "in place of one Pd, 0.0 Å from site 1, with like sites only 2.76 Å apart, 10 neighbours at 2.52–2.76 Å and the next at 3.79", "energy_from_the_grain_eV": -0.066, "k_mesh": [4, 4, 2], "energy_eV": -670052.4980211353, "stress_GPa": [[1.4917, -0.0, 0.0], [-0.0, 0.4286, 0.0345], [0.0, 0.0345, -0.2427]], "total_site_moment_bohr_magnetons": 0.0, "start_made_by": "relaxation in the learned potential PET-OMat", "start_angstrom": {"symbols": ["Rh", "Pd", "Pd", "Pd", "Pd", "Pd", "Pd", "Pd", "Pd", "Pd", "Pd", "Pd", "Pd", "Pd", "Pd", "Pd", "Pd", "Pd", "Pd", "Pd", "Pd", "Pd", "Pd", "Pd", "Pd", "Pd", "Pd", "Pd", "Pd", "Pd", "Pd", "Pd", "Pd", "Pd", "Pd", "Pd", "Pd", "Pd", "Pd", "Pd", "Pd", "Pd", "Pd", "Pd", "Pd", "Pd", "Pd", "Pd", "Pd", "Pd", "Pd", "Pd", "Pd", "Pd", "Pd", "Pd", "Pd", "Pd", "Pd", "Pd", "Pd", "Pd", "Pd", "Pd", "Pd", "Pd", "Pd", "Pd", "Pd", "Pd", "Pd", "Pd", "Pd", "Pd", "Pd", "Pd", "Pd", "Pd", "Pd", "Pd", "Pd", "Pd", "Pd", "Pd", "Pd", "Pd", "Pd", "Pd", "Pd", "Pd", "Pd", "Pd", "Pd", "Pd", "Pd", "Pd"], "cell": [[8.290332, 0.0, 0.0], [0.0, 8.290332, 0.0], [0.0, -0.829033, 21.45435]], "positions": [[0.696214, 4.942529, 16.152422], [2.079548, 0.822931, 17.33464], [0.696214, 3.087993, 17.861151], [2.066792, 5.462824, 18.411649], [0.696214, -0.594034, 19.157116], [2.070786, 1.705129, 19.897279], [0.696214, 4.04185, 20.447921], [2.076853, 6.344334, 21.086274], [0.696214, 1.146464, 0.384441], [2.077275, 3.45987, 0.997294], [0.696214, 5.799797, 1.570234], [2.076893, 8.09279, 2.331362], [0.696214, 2.048373, 3.024777], [2.077692, 4.426325, 3.540966], [0.696214, 6.664146, 4.155572], [2.077053, 2.576024, 5.31753], [2.071853, 7.143785, 15.658501], [0.696214, 1.212326, 15.036357], [2.062851, 3.469886, 14.383589], [0.696214, 5.784835, 13.663056], [2.078616, -0.181257, 13.047031], [0.696214, 2.1145, 12.403229], [2.078149, 4.412011, 11.722061], [0.696214, 6.719667, 11.07955], [2.077549, 0.732219, 10.437107], [0.696214, 3.0433, 9.791248], [2.07677, 5.341991, 9.106964], [0.696214, 7.635884, 8.458084], [2.077479, 1.667906, 7.856255], [0.696214, 3.991868, 7.149619], [2.077452, 6.23682, 6.45989], [0.696214, 0.305741, 5.865041], [3.452066, 4.882543, 16.167713], [4.84138, 0.817526, 17.333504], [3.46243, 3.057864, 17.949134], [4.84138, 5.454655, 18.444197], [3.458809, -0.59786, 19.158029], [4.84138, 1.695664, 19.913675], [3.458248, 4.04865, 20.467881], [4.84138, 6.351391, 21.097896], [3.457536, 1.147261, 0.390394], [4.84138, 3.459218, 1.007628], [3.459264, 5.802194, 1.576472], [4.84138, 8.094373, 2.336439], [3.458975, 2.04757, 3.028952], [4.84138, 4.428156, 3.546523], [3.458416, 6.665414, 4.157453], [4.84138, 2.57495, 5.318328], [4.84138, 7.154578, 15.637559], [3.457425, 1.21339, 15.034379], [4.84138, 3.469505, 14.345865], [3.459658, 5.795386, 13.641806], [4.84138, -0.174054, 13.038936], [3.454844, 2.12242, 12.404172], [4.84138, 4.416045, 11.712398], [3.460097, 6.725253, 11.064471], [4.84138, 0.734535, 10.432769], [3.459007, 3.0434, 9.787733], [4.84138, 5.341131, 9.10199], [3.459226, 7.635403, 8.455695], [4.84138, 1.668224, 7.855338], [3.458846, 3.991697, 7.14774], [4.84138, 6.235723, 6.457989], [3.459264, 0.306141, 5.866686], [6.230694, 4.882543, 16.167713], [7.603212, 0.822931, 17.33464], [6.22033, 3.057864, 17.949134], [7.615968, 5.462824, 18.411649], [6.223951, -0.59786, 19.158029], [7.611974, 1.705129, 19.897279], [6.224512, 4.04865, 20.467881], [7.605907, 6.344334, 21.086274], [6.225224, 1.147261, 0.390394], [7.605485, 3.45987, 0.997294], [6.223496, 5.802194, 1.576472], [7.605867, 8.09279, 2.331362], [6.223785, 2.04757, 3.028952], [7.605068, 4.426325, 3.540966], [6.224344, 6.665414, 4.157453], [7.605707, 2.576024, 5.31753], [7.610907, 7.143785, 15.658501], [6.225335, 1.21339, 15.034379], [7.619909, 3.469886, 14.383589], [6.223102, 5.795386, 13.641806], [7.604144, -0.181257, 13.047031], [6.227917, 2.12242, 12.404172], [7.604611, 4.412011, 11.722061], [6.222663, 6.725253, 11.064471], [7.605211, 0.732219, 10.437107], [6.223753, 3.0434, 9.787733], [7.60599, 5.341991, 9.106964], [6.223534, 7.635403, 8.455695], [7.605281, 1.667906, 7.856255], [6.223914, 3.991697, 7.14774], [7.605308, 6.23682, 6.45989], [6.223496, 0.306141, 5.866686]]}, "relaxed_by_dft_angstrom": {"symbols": ["Rh", "Pd", "Pd", "Pd", "Pd", "Pd", "Pd", "Pd", "Pd", "Pd", "Pd", "Pd", "Pd", "Pd", "Pd", "Pd", "Pd", "Pd", "Pd", "Pd", "Pd", "Pd", "Pd", "Pd", "Pd", "Pd", "Pd", "Pd", "Pd", "Pd", "Pd", "Pd", "Pd", "Pd", "Pd", "Pd", "Pd", "Pd", "Pd", "Pd", "Pd", "Pd", "Pd", "Pd", "Pd", "Pd", "Pd", "Pd", "Pd", "Pd", "Pd", "Pd", "Pd", "Pd", "Pd", "Pd", "Pd", "Pd", "Pd", "Pd", "Pd", "Pd", "Pd", "Pd", "Pd", "Pd", "Pd", "Pd", "Pd", "Pd", "Pd", "Pd", "Pd", "Pd", "Pd", "Pd", "Pd", "Pd", "Pd", "Pd", "Pd", "Pd", "Pd", "Pd", "Pd", "Pd", "Pd", "Pd", "Pd", "Pd", "Pd", "Pd", "Pd", "Pd", "Pd", "Pd"], "cell": [[8.290332, 0.0, 0.0], [0.0, 8.290332, 0.0], [0.0, -0.829033, 21.45435]], "positions": [[0.696214, 4.924055, 16.154535], [2.078666, 0.79806, 17.339431], [0.696214, 3.072649, 17.867392], [2.067408, 5.444579, 18.415386], [0.696214, -0.606563, 19.164235], [2.072601, 1.701782, 19.896122], [0.696214, 4.038196, 20.451653], [2.076985, 6.341961, 21.092954], [0.696214, 1.151081, 0.380782], [2.077715, 3.46387, 1.002212], [0.696214, 5.802978, 1.571787], [2.077822, 8.104774, 2.326189], [0.696214, 2.0618, 3.027927], [2.077346, 4.439054, 3.550004], [0.696214, 6.686549, 4.148903], [2.077139, 2.574448, 5.318519], [2.070977, 7.140194, 15.640898], [0.696214, 1.212336, 15.041246], [2.064319, 3.472507, 14.381608], [0.696214, 5.787318, 13.655023], [2.078114, -0.178419, 13.040368], [0.696214, 2.120875, 12.407523], [2.078637, 4.413118, 11.723301], [0.696214, 6.716829, 11.066245], [2.078383, 0.737992, 10.447051], [0.696214, 3.04426, 9.787692], [2.077473, 5.338529, 9.098398], [0.696214, 7.633981, 8.463757], [2.077672, 1.666822, 7.863216], [0.696214, 3.990163, 7.148791], [2.077325, 6.236712, 6.449813], [0.696214, 0.307937, 5.878777], [3.456846, 4.889563, 16.166641], [4.84138, 0.798404, 17.341157], [3.459281, 3.043755, 17.935997], [4.84138, 5.43636, 18.444938], [3.459138, -0.612137, 19.162892], [4.84138, 1.693474, 19.913273], [3.458295, 4.044278, 20.463493], [4.84138, 6.348265, 21.102968], [3.457813, 1.152131, 0.385891], [4.84138, 3.464713, 1.010875], [3.459537, 5.804252, 1.576253], [4.84138, 8.105572, 2.331629], [3.458992, 2.061594, 3.031354], [4.84138, 4.440303, 3.555407], [3.458207, 6.686904, 4.15047], [4.84138, 2.573476, 5.319569], [4.84138, 7.15728, 15.624962], [3.454814, 1.213444, 15.043892], [4.84138, 3.467451, 14.350123], [3.460193, 5.797939, 13.634105], [4.84138, -0.170829, 13.034179], [3.455376, 2.127335, 12.41191], [4.84138, 4.41756, 11.714686], [3.459601, 6.721918, 11.053439], [4.84138, 0.741154, 10.44372], [3.459222, 3.045697, 9.786096], [4.84138, 5.338007, 9.093848], [3.459638, 7.634149, 8.459928], [4.84138, 1.667027, 7.862586], [3.458965, 3.989705, 7.146615], [4.84138, 6.234627, 6.447575], [3.459783, 0.30859, 5.879201], [6.225914, 4.889563, 16.166641], [7.604094, 0.79806, 17.339431], [6.223479, 3.043755, 17.935997], [7.615352, 5.444579, 18.415386], [6.223622, -0.612137, 19.162892], [7.610159, 1.701782, 19.896122], [6.224465, 4.044278, 20.463493], [7.605775, 6.341961, 21.092954], [6.224947, 1.152131, 0.385891], [7.605045, 3.46387, 1.002212], [6.223223, 5.804252, 1.576253], [7.604938, 8.104774, 2.326189], [6.223768, 2.061594, 3.031354], [7.605414, 4.439054, 3.550004], [6.224553, 6.686904, 4.15047], [7.605621, 2.574448, 5.318519], [7.611783, 7.140194, 15.640898], [6.227946, 1.213444, 15.043892], [7.618441, 3.472507, 14.381608], [6.222567, 5.797939, 13.634105], [7.604646, -0.178419, 13.040368], [6.227384, 2.127335, 12.41191], [7.604123, 4.413118, 11.723301], [6.223159, 6.721918, 11.053439], [7.604377, 0.737992, 10.447051], [6.223538, 3.045697, 9.786096], [7.605288, 5.338529, 9.098398], [6.223122, 7.634149, 8.459928], [7.605088, 1.666822, 7.863216], [6.223795, 3.989705, 7.146615], [7.605435, 6.236712, 6.449813], [6.222977, 0.30859, 5.879201]]}}, {"cell": "Σ9(221) tilt boundary with one Rh", "site": "in place of one Pd, 0.0 Å from site 9, with like sites only 2.75 Å apart, 12 neighbours at 2.70–2.83 Å and the next at 3.83", "energy_from_the_grain_eV": 0.002, "k_mesh": [4, 4, 2], "energy_eV": -670052.4320303297, "stress_GPa": [[1.534, -0.0, 0.0], [-0.0, 0.4171, 0.0797], [0.0, 0.0797, -0.4078]], "total_site_moment_bohr_magnetons": 0.0, "start_made_by": "relaxation in the learned potential PET-OMat", "start_angstrom": {"symbols": ["Pd", "Pd", "Pd", "Pd", "Pd", "Pd", "Pd", "Pd", "Pd", "Pd", "Pd", "Pd", "Pd", "Pd", "Pd", "Pd", "Pd", "Pd", "Pd", "Pd", "Pd", "Pd", "Pd", "Pd", "Pd", "Pd", "Pd", "Pd", "Pd", "Pd", "Pd", "Pd", "Pd", "Pd", "Pd", "Pd", "Pd", "Pd", "Pd", "Pd", "Pd", "Pd", "Pd", "Pd", "Pd", "Pd", "Pd", "Pd", "Pd", "Pd", "Pd", "Pd", "Pd", "Pd", "Pd", "Pd", "Pd", "Pd", "Pd", "Pd", "Pd", "Pd", "Pd", "Pd", "Pd", "Pd", "Pd", "Pd", "Pd", "Pd", "Pd", "Rh", "Pd", "Pd", "Pd", "Pd", "Pd", "Pd", "Pd", "Pd", "Pd", "Pd", "Pd", "Pd", "Pd", "Pd", "Pd", "Pd", "Pd", "Pd", "Pd", "Pd", "Pd", "Pd", "Pd", "Pd"], "cell": [[8.290332, 0.0, 0.0], [0.0, 8.290332, 0.0], [0.0, -0.829033, 21.45435]], "positions": [[0.693425, 4.902432, 16.173929], [2.074409, 0.81368, 17.341769], [0.696386, 3.056886, 17.946026], [2.07898, 5.439932, 18.451623], [0.688054, -0.614375, 19.178575], [2.075784, 1.687664, 19.912413], [0.688817, 4.046409, 20.480647], [2.066614, 6.336641, 21.100127], [0.687999, 1.119192, 0.38415], [2.074464, 3.442673, 1.006044], [0.687914, 5.79705, 1.569077], [2.079089, 8.086416, 2.338463], [0.695207, 2.033253, 3.030523], [2.078858, 4.424483, 3.537735], [0.694466, 6.659102, 4.155944], [2.076044, 2.577352, 5.31621], [2.078685, 7.169219, 15.632854], [0.696609, 1.237575, 15.037264], [2.077113, 3.479583, 14.34392], [0.696338, 5.804893, 13.640125], [2.077625, -0.165389, 13.039816], [0.696101, 2.127346, 12.391794], [2.07786, 4.425142, 11.708931], [0.696369, 6.734973, 11.062233], [2.077783, 0.742492, 10.429704], [0.696033, 3.05158, 9.781027], [2.07804, 5.349248, 9.099821], [0.696048, 7.642579, 8.453155], [2.077883, 1.672855, 7.850478], [0.696208, 3.996992, 7.143766], [2.077565, 6.241682, 6.458782], [0.696098, 0.306678, 5.860705], [3.459658, 4.896277, 16.167176], [4.844907, 0.81368, 17.341769], [3.459658, 3.053656, 17.944325], [4.840336, 5.439932, 18.451623], [3.459658, -0.61333, 19.158044], [4.843533, 1.687664, 19.912413], [3.459658, 4.03169, 20.479271], [4.852702, 6.336641, 21.100127], [3.459658, 1.133471, 0.391621], [4.844852, 3.442673, 1.006044], [3.459658, 5.797296, 1.579763], [4.840227, 8.086416, 2.338463], [3.459658, 2.041214, 3.031628], [4.840458, 4.424483, 3.537735], [3.459658, 6.658949, 4.160651], [4.843272, 2.577352, 5.31621], [4.840631, 7.169219, 15.632854], [3.459658, 1.235914, 15.034702], [4.842203, 3.479583, 14.34392], [3.459658, 5.804967, 13.638383], [4.841691, -0.165389, 13.039816], [3.459658, 2.127146, 12.390242], [4.841456, 4.425142, 11.708931], [3.459658, 6.735476, 11.061532], [4.841533, 0.742492, 10.429704], [3.459658, 3.051944, 9.780227], [4.841276, 5.349248, 9.099821], [3.459658, 7.643269, 8.45273], [4.841433, 1.672855, 7.850478], [3.459658, 3.996937, 7.142509], [4.841751, 6.241682, 6.458782], [3.459658, 0.309451, 5.860281], [6.225891, 4.902432, 16.173929], [7.604824, 0.813613, 17.340389], [6.22293, 3.056886, 17.946026], [7.604824, 5.444439, 18.47548], [6.231262, -0.614375, 19.178575], [7.604824, 1.692398, 19.911177], [6.230499, 4.046409, 20.480647], [7.604824, 6.332749, 21.095495], [6.231317, 1.119192, 0.38415], [7.604824, 3.440687, 1.008357], [6.231402, 5.79705, 1.569077], [7.604824, 8.07427, 2.310895], [6.224109, 2.033253, 3.030523], [7.604824, 4.418891, 3.541604], [6.22485, 6.659102, 4.155944], [7.604824, 2.575597, 5.3182], [7.604824, 7.171899, 15.629485], [6.222707, 1.237575, 15.037264], [7.604824, 3.480861, 14.346596], [6.222978, 5.804893, 13.640125], [7.604824, -0.164555, 13.039346], [6.223215, 2.127346, 12.391794], [7.604824, 4.424947, 11.709822], [6.222947, 6.734973, 11.062233], [7.604824, 0.742396, 10.430115], [6.223283, 3.05158, 9.781027], [7.604824, 5.349338, 9.100403], [6.223268, 7.642579, 8.453155], [7.604824, 1.67263, 7.851247], [6.223108, 3.996992, 7.143766], [7.604824, 6.240535, 6.45811], [6.223218, 0.306678, 5.860705]]}, "relaxed_by_dft_angstrom": {"symbols": ["Pd", "Pd", "Pd", "Pd", "Pd", "Pd", "Pd", "Pd", "Pd", "Pd", "Pd", "Pd", "Pd", "Pd", "Pd", "Pd", "Pd", "Pd", "Pd", "Pd", "Pd", "Pd", "Pd", "Pd", "Pd", "Pd", "Pd", "Pd", "Pd", "Pd", "Pd", "Pd", "Pd", "Pd", "Pd", "Pd", "Pd", "Pd", "Pd", "Pd", "Pd", "Pd", "Pd", "Pd", "Pd", "Pd", "Pd", "Pd", "Pd", "Pd", "Pd", "Pd", "Pd", "Pd", "Pd", "Pd", "Pd", "Pd", "Pd", "Pd", "Pd", "Pd", "Pd", "Pd", "Pd", "Pd", "Pd", "Pd", "Pd", "Pd", "Pd", "Rh", "Pd", "Pd", "Pd", "Pd", "Pd", "Pd", "Pd", "Pd", "Pd", "Pd", "Pd", "Pd", "Pd", "Pd", "Pd", "Pd", "Pd", "Pd", "Pd", "Pd", "Pd", "Pd", "Pd", "Pd"], "cell": [[8.290332, 0.0, 0.0], [0.0, 8.290332, 0.0], [0.0, -0.829033, 21.45435]], "positions": [[0.692814, 4.907877, 16.173739], [2.072176, 0.78463, 17.351934], [0.696668, 3.041401, 17.932594], [2.079856, 5.421074, 18.453533], [0.689033, -0.629479, 19.184201], [2.074361, 1.688566, 19.911232], [0.689349, 4.041108, 20.474752], [2.071514, 6.333175, 21.104652], [0.687445, 1.121895, 0.381569], [2.072351, 3.443007, 1.009383], [0.686032, 5.801725, 1.564719], [2.079848, 8.095592, 2.333276], [0.696192, 2.044743, 3.0346], [2.077082, 4.436803, 3.540292], [0.695477, 6.677244, 4.15066], [2.076071, 2.581265, 5.317556], [2.078835, 7.168629, 15.616348], [0.697204, 1.238962, 15.048896], [2.07691, 3.482338, 14.349048], [0.696442, 5.805947, 13.631895], [2.077882, -0.16153, 13.035426], [0.696166, 2.132351, 12.401338], [2.07801, 4.423785, 11.711132], [0.696324, 6.730375, 11.052256], [2.077981, 0.747308, 10.440651], [0.696191, 3.05195, 9.779624], [2.077851, 5.345903, 9.092714], [0.696291, 7.642171, 8.458299], [2.077734, 1.672449, 7.857129], [0.696167, 3.996808, 7.143627], [2.077116, 6.243692, 6.450117], [0.696342, 0.311441, 5.871208], [3.459658, 4.903601, 16.166779], [4.84714, 0.78463, 17.351934], [3.459658, 3.037635, 17.927812], [4.83946, 5.421074, 18.453533], [3.459658, -0.625122, 19.163856], [4.844955, 1.688566, 19.911232], [3.459658, 4.023862, 20.47434], [4.847802, 6.333175, 21.104652], [3.459658, 1.139807, 0.387812], [4.846965, 3.443007, 1.009383], [3.459658, 5.794885, 1.577794], [4.839468, 8.095592, 2.333276], [3.459658, 2.052678, 3.036621], [4.842234, 4.436803, 3.540292], [3.459658, 6.678878, 4.155199], [4.843245, 2.581265, 5.317556], [4.840481, 7.168629, 15.616348], [3.459658, 1.23879, 15.049419], [4.842406, 3.482338, 14.349048], [3.459658, 5.806612, 13.630148], [4.841434, -0.16153, 13.035426], [3.459658, 2.131982, 12.40036], [4.841306, 4.423785, 11.711132], [3.459658, 6.730557, 11.051252], [4.841335, 0.747308, 10.440651], [3.459658, 3.052188, 9.778758], [4.841465, 5.345903, 9.092714], [3.459658, 7.642474, 8.457351], [4.841582, 1.672449, 7.857129], [3.459658, 3.997572, 7.142262], [4.8422, 6.243692, 6.450117], [3.459658, 0.315076, 5.871737], [6.226502, 4.907877, 16.173739], [7.604824, 0.787349, 17.347555], [6.222648, 3.041401, 17.932594], [7.604824, 5.43234, 18.46756], [6.230284, -0.629479, 19.184201], [7.604824, 1.68688, 19.911105], [6.229967, 4.041108, 20.474752], [7.604824, 6.330335, 21.096147], [6.231871, 1.121895, 0.381569], [7.604824, 3.445119, 1.010466], [6.233284, 5.801725, 1.564719], [7.604824, 8.085862, 2.314069], [6.223124, 2.044743, 3.0346], [7.604824, 4.430869, 3.546153], [6.223839, 6.677244, 4.15066], [7.604824, 2.577856, 5.319571], [7.604824, 7.170565, 15.612215], [6.222112, 1.238962, 15.048896], [7.604824, 3.482668, 14.350747], [6.222874, 5.805947, 13.631895], [7.604824, -0.161779, 13.034608], [6.22315, 2.132351, 12.401338], [7.604824, 4.423795, 11.712115], [6.222992, 6.730375, 11.052256], [7.604824, 0.747331, 10.441617], [6.223125, 3.05195, 9.779624], [7.604824, 5.345602, 9.093287], [6.223025, 7.642171, 8.458299], [7.604824, 1.671547, 7.858215], [6.223149, 3.996808, 7.143627], [7.604824, 6.243276, 6.45134], [6.222974, 0.311441, 5.871208]]}}, {"cell": "Σ9(221) tilt boundary with one Rh", "site": "in place of one Pd, 0.1 Å from site 7, with like sites only 2.76 Å apart, 11 neighbours at 2.67–2.76 Å and the next at 3.86", "energy_from_the_grain_eV": 0.018, "k_mesh": [4, 4, 2], "energy_eV": -670052.4156048046, "stress_GPa": [[1.6214, -0.0, 0.0], [-0.0, 0.4074, 0.0298], [0.0, 0.0298, -0.4057]], "total_site_moment_bohr_magnetons": 0.0, "start_made_by": "relaxation in the learned potential PET-OMat", "start_angstrom": {"symbols": ["Pd", "Pd", "Pd", "Pd", "Pd", "Pd", "Pd", "Pd", "Pd", "Pd", "Pd", "Pd", "Pd", "Pd", "Pd", "Pd", "Pd", "Pd", "Pd", "Pd", "Pd", "Pd", "Pd", "Pd", "Pd", "Pd", "Pd", "Pd", "Pd", "Rh", "Pd", "Pd", "Pd", "Pd", "Pd", "Pd", "Pd", "Pd", "Pd", "Pd", "Pd", "Pd", "Pd", "Pd", "Pd", "Pd", "Pd", "Pd", "Pd", "Pd", "Pd", "Pd", "Pd", "Pd", "Pd", "Pd", "Pd", "Pd", "Pd", "Pd", "Pd", "Pd", "Pd", "Pd", "Pd", "Pd", "Pd", "Pd", "Pd", "Pd", "Pd", "Pd", "Pd", "Pd", "Pd", "Pd", "Pd", "Pd", "Pd", "Pd", "Pd", "Pd", "Pd", "Pd", "Pd", "Pd", "Pd", "Pd", "Pd", "Pd", "Pd", "Pd", "Pd", "Pd", "Pd", "Pd"], "cell": [[8.290332, 0.0, 0.0], [0.0, 8.290332, 0.0], [0.0, -0.829033, 21.45435]], "positions": [[0.696214, 4.894779, 16.166311], [2.077701, 0.821096, 17.330173], [0.696214, 3.057608, 17.947425], [2.078023, 5.442643, 18.452377], [0.696214, -0.605621, 19.152648], [2.078026, 1.685156, 19.912254], [0.696214, 4.032126, 20.479995], [2.078228, 6.344391, 21.095959], [0.696214, 1.140132, 0.395427], [2.078642, 3.446815, 1.013163], [0.696214, 5.796993, 1.574869], [2.078691, 8.091037, 2.336226], [0.696214, 2.038533, 3.046593], [2.078663, 4.426358, 3.53879], [0.696214, 6.663171, 4.14838], [2.058359, 2.621805, 5.347776], [2.077999, 7.167771, 15.629644], [0.696214, 1.233586, 15.026894], [2.077098, 3.477881, 14.338292], [0.696214, 5.804605, 13.635887], [2.077956, -0.167144, 13.033857], [0.696214, 2.127304, 12.375434], [2.078845, 4.426165, 11.707569], [0.696214, 6.734606, 11.055838], [2.078734, 0.735036, 10.422382], [0.696214, 3.053573, 9.773021], [2.071914, 5.344402, 9.091453], [0.696214, 7.637204, 8.437628], [2.071757, 1.674126, 7.849293], [0.696214, 3.976482, 7.20214], [2.061765, 6.186632, 6.44621], [0.696214, 0.302843, 5.854821], [3.459274, 4.89438, 16.167414], [4.84138, 0.820991, 17.331482], [3.459649, 3.057311, 17.948749], [4.84138, 5.442631, 18.453332], [3.459811, -0.604936, 19.154132], [4.84138, 1.686341, 19.914043], [3.459688, 4.033563, 20.481816], [4.84138, 6.345649, 21.09828], [3.460047, 1.141384, 0.398193], [4.84138, 3.449253, 1.016412], [3.459955, 5.7994, 1.57976], [4.84138, 8.093847, 2.342167], [3.456998, 2.040397, 3.05576], [4.84138, 4.427574, 3.545018], [3.45908, 6.662299, 4.159783], [4.84138, 2.594134, 5.330286], [4.84138, 7.167462, 15.631732], [3.459373, 1.235284, 15.030368], [4.84138, 3.478222, 14.340889], [3.459912, 5.805123, 13.637547], [4.84138, -0.168098, 13.03861], [3.459887, 2.122957, 12.388207], [4.84138, 4.422941, 11.710696], [3.458278, 6.729601, 11.053768], [4.84138, 0.731036, 10.427083], [3.460289, 3.043474, 9.787322], [4.84138, 5.343924, 9.103753], [3.455011, 7.637127, 8.436937], [4.84138, 1.662493, 7.852054], [3.451621, 3.988593, 7.165382], [4.84138, 6.234436, 6.456504], [3.450096, 0.313241, 5.854141], [6.223486, 4.89438, 16.167414], [7.605059, 0.821096, 17.330173], [6.223111, 3.057311, 17.948749], [7.604737, 5.442643, 18.452377], [6.222949, -0.604936, 19.154132], [7.604734, 1.685156, 19.912254], [6.223072, 4.033563, 20.481816], [7.604532, 6.344391, 21.095959], [6.222713, 1.141384, 0.398193], [7.604118, 3.446815, 1.013163], [6.222805, 5.7994, 1.57976], [7.604069, 8.091037, 2.336226], [6.225762, 2.040397, 3.05576], [7.604097, 4.426358, 3.53879], [6.22368, 6.662299, 4.159783], [7.624401, 2.621805, 5.347776], [7.604761, 7.167771, 15.629644], [6.223387, 1.235284, 15.030368], [7.605662, 3.477881, 14.338292], [6.222848, 5.805123, 13.637547], [7.604804, -0.167144, 13.033857], [6.222873, 2.122957, 12.388207], [7.603915, 4.426165, 11.707569], [6.224482, 6.729601, 11.053768], [7.604026, 0.735036, 10.422382], [6.222471, 3.043474, 9.787322], [7.610846, 5.344402, 9.091453], [6.227749, 7.637127, 8.436937], [7.611003, 1.674126, 7.849293], [6.231139, 3.988593, 7.165382], [7.620995, 6.186632, 6.44621], [6.232664, 0.313241, 5.854141]]}, "relaxed_by_dft_angstrom": {"symbols": ["Pd", "Pd", "Pd", "Pd", "Pd", "Pd", "Pd", "Pd", "Pd", "Pd", "Pd", "Pd", "Pd", "Pd", "Pd", "Pd", "Pd", "Pd", "Pd", "Pd", "Pd", "Pd", "Pd", "Pd", "Pd", "Pd", "Pd", "Pd", "Pd", "Rh", "Pd", "Pd", "Pd", "Pd", "Pd", "Pd", "Pd", "Pd", "Pd", "Pd", "Pd", "Pd", "Pd", "Pd", "Pd", "Pd", "Pd", "Pd", "Pd", "Pd", "Pd", "Pd", "Pd", "Pd", "Pd", "Pd", "Pd", "Pd", "Pd", "Pd", "Pd", "Pd", "Pd", "Pd", "Pd", "Pd", "Pd", "Pd", "Pd", "Pd", "Pd", "Pd", "Pd", "Pd", "Pd", "Pd", "Pd", "Pd", "Pd", "Pd", "Pd", "Pd", "Pd", "Pd", "Pd", "Pd", "Pd", "Pd", "Pd", "Pd", "Pd", "Pd", "Pd", "Pd", "Pd", "Pd"], "cell": [[8.290332, 0.0, 0.0], [0.0, 8.290332, 0.0], [0.0, -0.829033, 21.45435]], "positions": [[0.696214, 4.894779, 16.166311], [2.077701, 0.821096, 17.330173], [0.696214, 3.057608, 17.947425], [2.078023, 5.442643, 18.452377], [0.696214, -0.605621, 19.152648], [2.078026, 1.685156, 19.912254], [0.696214, 4.032126, 20.479995], [2.078228, 6.344391, 21.095959], [0.696214, 1.140132, 0.395427], [2.078642, 3.446815, 1.013163], [0.696214, 5.796993, 1.574869], [2.078691, 8.091037, 2.336226], [0.696214, 2.038533, 3.046593], [2.078663, 4.426358, 3.53879], [0.696214, 6.663171, 4.14838], [2.058359, 2.621805, 5.347776], [2.077999, 7.167771, 15.629644], [0.696214, 1.233586, 15.026894], [2.077098, 3.477881, 14.338292], [0.696214, 5.804605, 13.635887], [2.077956, -0.167144, 13.033857], [0.696214, 2.127304, 12.375434], [2.078845, 4.426165, 11.707569], [0.696214, 6.734606, 11.055838], [2.078734, 0.735036, 10.422382], [0.696214, 3.053573, 9.773021], [2.071914, 5.344402, 9.091453], [0.696214, 7.637204, 8.437628], [2.071757, 1.674126, 7.849293], [0.696214, 3.976482, 7.20214], [2.061765, 6.186632, 6.44621], [0.696214, 0.302843, 5.854821], [3.459274, 4.89438, 16.167414], [4.84138, 0.820991, 17.331482], [3.459649, 3.057311, 17.948749], [4.84138, 5.442631, 18.453332], [3.459811, -0.604936, 19.154132], [4.84138, 1.686341, 19.914043], [3.459688, 4.033563, 20.481816], [4.84138, 6.345649, 21.09828], [3.460047, 1.141384, 0.398193], [4.84138, 3.449253, 1.016412], [3.459955, 5.7994, 1.57976], [4.84138, 8.093847, 2.342167], [3.456998, 2.040397, 3.05576], [4.84138, 4.427574, 3.545018], [3.45908, 6.662299, 4.159783], [4.84138, 2.594134, 5.330286], [4.84138, 7.167462, 15.631732], [3.459373, 1.235284, 15.030368], [4.84138, 3.478222, 14.340889], [3.459912, 5.805123, 13.637547], [4.84138, -0.168098, 13.03861], [3.459887, 2.122957, 12.388207], [4.84138, 4.422941, 11.710696], [3.458278, 6.729601, 11.053768], [4.84138, 0.731036, 10.427083], [3.460289, 3.043474, 9.787322], [4.84138, 5.343924, 9.103753], [3.455011, 7.637127, 8.436937], [4.84138, 1.662493, 7.852054], [3.451621, 3.988593, 7.165382], [4.84138, 6.234436, 6.456504], [3.450096, 0.313241, 5.854141], [6.223486, 4.89438, 16.167414], [7.605059, 0.821096, 17.330173], [6.223111, 3.057311, 17.948749], [7.604737, 5.442643, 18.452377], [6.222949, -0.604936, 19.154132], [7.604734, 1.685156, 19.912254], [6.223072, 4.033563, 20.481816], [7.604532, 6.344391, 21.095959], [6.222713, 1.141384, 0.398193], [7.604118, 3.446815, 1.013163], [6.222805, 5.7994, 1.57976], [7.604069, 8.091037, 2.336226], [6.225762, 2.040397, 3.05576], [7.604097, 4.426358, 3.53879], [6.22368, 6.662299, 4.159783], [7.624401, 2.621805, 5.347776], [7.604761, 7.167771, 15.629644], [6.223387, 1.235284, 15.030368], [7.605662, 3.477881, 14.338292], [6.222848, 5.805123, 13.637547], [7.604804, -0.167144, 13.033857], [6.222873, 2.122957, 12.388207], [7.603915, 4.426165, 11.707569], [6.224482, 6.729601, 11.053768], [7.604026, 0.735036, 10.422382], [6.222471, 3.043474, 9.787322], [7.610846, 5.344402, 9.091453], [6.227749, 7.637127, 8.436937], [7.611003, 1.674126, 7.849293], [6.231139, 3.988593, 7.165382], [7.620995, 6.186632, 6.44621], [6.232664, 0.313241, 5.854141]]}}, {"cell": "clean Σ5(100) twist boundary", "k_mesh": [4, 4, 2], "energy_eV": -698565.9906423743, "stress_GPa": [[2.1605, 0.0, -0.0], [0.0, 2.1605, -0.0], [-0.0, -0.0, -0.3227]], "total_site_moment_bohr_magnetons": 0.0, "start_made_by": "relaxation in the learned potential PET-OMat", "start_angstrom": {"symbols": ["Pd", "Pd", "Pd", "Pd", "Pd", "Pd", "Pd", "Pd", "Pd", "Pd", "Pd", "Pd", "Pd", "Pd", "Pd", "Pd", "Pd", "Pd", "Pd", "Pd", "Pd", "Pd", "Pd", "Pd", "Pd", "Pd", "Pd", "Pd", "Pd", "Pd", "Pd", "Pd", "Pd", "Pd", "Pd", "Pd", "Pd", "Pd", "Pd", "Pd", "Pd", "Pd", "Pd", "Pd", "Pd", "Pd", "Pd", "Pd", "Pd", "Pd", "Pd", "Pd", "Pd", "Pd", "Pd", "Pd", "Pd", "Pd", "Pd", "Pd", "Pd", "Pd", "Pd", "Pd", "Pd", "Pd", "Pd", "Pd", "Pd", "Pd", "Pd", "Pd", "Pd", "Pd", "Pd", "Pd", "Pd", "Pd", "Pd", "Pd", "Pd", "Pd", "Pd", "Pd", "Pd", "Pd", "Pd", "Pd", "Pd", "Pd", "Pd", "Pd", "Pd", "Pd", "Pd", "Pd", "Pd", "Pd", "Pd", "Pd"], "cell": [[8.290332, -2.763444, 0.0], [2.763444, 8.290332, 0.0], [0.0, 0.0, 20.149965]], "positions": [[8.56476, 2.975949, 16.29639], [3.108449, 2.921573, 16.29639], [2.983496, 5.668816, 16.29639], [0.290629, 0.087552, 16.29639], [8.57286, 0.150028, 16.052648], [9.954582, 4.295194, 18.255777], [4.441888, 4.322598, 18.193083], [7.218542, 1.517556, 18.193083], [1.636847, 1.545944, 18.193083], [1.650056, 4.267791, 18.193083], [0.291042, 0.158407, 0.010565], [8.57286, 0.150028, 0.010565], [8.564347, 2.905094, 0.010565], [3.037594, 2.921986, 0.010565], [3.054351, 5.668403, 0.010565], [1.636847, 1.545944, 1.978013], [1.650056, 4.267791, 1.978013], [9.954582, 4.295194, 1.915319], [4.441888, 4.322598, 1.978013], [7.218542, 1.517556, 1.978013], [3.108449, 2.921573, 3.874706], [2.983496, 5.668816, 3.874706], [5.817517, 2.850996, 3.874706], [8.57286, 0.150028, 4.118448], [8.56476, 2.975949, 3.874706], [8.25255, 2.039318, 13.949689], [2.171818, 3.233783, 13.949689], [9.954582, 4.295194, 14.193431], [6.683571, -0.170282, 13.949689], [0.602839, 1.024183, 13.949689], [1.945682, 5.154667, 12.052995], [4.146263, 3.435722, 12.052995], [6.331666, 1.813182, 12.052995], [8.57286, 0.150028, 11.990302], [8.050611, 4.013763, 12.052995], [6.626639, -0.1281, 10.085548], [0.560657, 0.967251, 10.085548], [8.294732, 2.09625, 10.085548], [2.22875, 3.191601, 10.085548], [9.954582, 4.295194, 10.085548], [8.57286, 0.150028, 8.180794], [2.523723, 1.250319, 8.118101], [1.945682, 5.154667, 8.118101], [4.146263, 3.435722, 8.118101], [6.331666, 1.813182, 8.118101], [2.171818, 3.233783, 6.221407], [9.954582, 4.295194, 5.977665], [6.683571, -0.170282, 6.221407], [0.602839, 1.024183, 6.221407], [8.25255, 2.039318, 6.221407], [3.037872, 0.212505, 16.29639], [8.635337, 5.685017, 16.29639], [5.74694, 0.141928, 16.29639], [5.817517, 2.850996, 16.29639], [5.809416, 5.676916, 16.052648], [4.427694, 1.53175, 18.255777], [7.205332, -1.20429, 18.193083], [4.455098, 7.044445, 18.193083], [7.163735, 4.309388, 18.193083], [4.4135, -1.259097, 18.193083], [5.81793, 2.921851, 0.010565], [5.809416, 5.676916, 0.010565], [3.037459, 0.14165, 0.010565], [8.564482, 5.68543, 0.010565], [5.817795, 0.141515, 0.010565], [7.163735, 4.309388, 1.978013], [4.4135, -1.259097, 1.978013], [4.427694, 1.53175, 1.915319], [7.205332, -1.20429, 1.978013], [4.455098, 7.044445, 1.978013], [8.635337, 5.685017, 3.874706], [5.74694, 0.141928, 3.874706], [0.290629, 0.087552, 3.874706], [5.809416, 5.676916, 4.118448], [3.037872, 0.212505, 3.874706], [2.725662, -0.724126, 13.949689], [7.698706, 5.997227, 13.949689], [4.427694, 1.53175, 14.193431], [3.920127, 5.356606, 13.949689], [6.129727, 3.787627, 13.949689], [4.709126, -0.372221, 12.052995], [6.909707, -2.091166, 12.052995], [3.568222, 7.34007, 12.052995], [5.809416, 5.676916, 11.990302], [2.523723, 1.250319, 12.052995], [3.863195, 5.398788, 10.085548], [6.087545, 3.730695, 10.085548], [2.767844, -0.667194, 10.085548], [7.755638, 5.955045, 10.085548], [4.427694, 1.53175, 10.085548], [5.809416, 5.676916, 8.180794], [8.050611, 4.013763, 8.118101], [4.709126, -0.372221, 8.118101], [6.909707, -2.091166, 8.118101], [3.568222, 7.34007, 8.118101], [7.698706, 5.997227, 6.221407], [4.427694, 1.53175, 5.977665], [3.920127, 5.356606, 6.221407], [6.129727, 3.787627, 6.221407], [2.725662, -0.724126, 6.221407]]}, "relaxed_by_dft_angstrom": {"symbols": ["Pd", "Pd", "Pd", "Pd", "Pd", "Pd", "Pd", "Pd", "Pd", "Pd", "Pd", "Pd", "Pd", "Pd", "Pd", "Pd", "Pd", "Pd", "Pd", "Pd", "Pd", "Pd", "Pd", "Pd", "Pd", "Pd", "Pd", "Pd", "Pd", "Pd", "Pd", "Pd", "Pd", "Pd", "Pd", "Pd", "Pd", "Pd", "Pd", "Pd", "Pd", "Pd", "Pd", "Pd", "Pd", "Pd", "Pd", "Pd", "Pd", "Pd", "Pd", "Pd", "Pd", "Pd", "Pd", "Pd", "Pd", "Pd", "Pd", "Pd", "Pd", "Pd", "Pd", "Pd", "Pd", "Pd", "Pd", "Pd", "Pd", "Pd", "Pd", "Pd", "Pd", "Pd", "Pd", "Pd", "Pd", "Pd", "Pd", "Pd", "Pd", "Pd", "Pd", "Pd", "Pd", "Pd", "Pd", "Pd", "Pd", "Pd", "Pd", "Pd", "Pd", "Pd", "Pd", "Pd", "Pd", "Pd", "Pd", "Pd"], "cell": [[8.290332, -2.763444, 0.0], [2.763444, 8.290332, 0.0], [0.0, 0.0, 20.149965]], "positions": [[8.561936, 2.984952, 16.293233], [3.117452, 2.924397, 16.293233], [2.974493, 5.665992, 16.293233], [0.293453, 0.078549, 16.293233], [8.57286, 0.150028, 16.050389], [9.954582, 4.295194, 18.257148], [4.439693, 4.324836, 18.194437], [7.22078, 1.519752, 18.194437], [1.634609, 1.543749, 18.194437], [1.652252, 4.265553, 18.194437], [0.287101, 0.160391, 0.010565], [8.57286, 0.150028, 0.010565], [8.568288, 2.90311, 0.010565], [3.03561, 2.918045, 0.010565], [3.056334, 5.672344, 0.010565], [1.634609, 1.543749, 1.976659], [1.652252, 4.265553, 1.976659], [9.954582, 4.295194, 1.913948], [4.439693, 4.324836, 1.976659], [7.22078, 1.519752, 1.976659], [3.117452, 2.924397, 3.877863], [2.974493, 5.665992, 3.877863], [5.820341, 2.841993, 3.877863], [8.57286, 0.150028, 4.120707], [8.561936, 2.984952, 3.877863], [8.244889, 2.03381, 13.952845], [2.16631, 3.241444, 13.952845], [9.954582, 4.295194, 14.19569], [6.689079, -0.177943, 13.952845], [0.6105, 1.029691, 13.952845], [1.948781, 5.15514, 12.051642], [4.143164, 3.435249, 12.051642], [6.331193, 1.816281, 12.051642], [8.57286, 0.150028, 11.988931], [8.051084, 4.010664, 12.051642], [6.627417, -0.123757, 10.085548], [0.556313, 0.968029, 10.085548], [8.299075, 2.095472, 10.085548], [2.227972, 3.187257, 10.085548], [9.954582, 4.295194, 10.085548], [8.57286, 0.150028, 8.182165], [2.524196, 1.24722, 8.119454], [1.948781, 5.15514, 8.119454], [4.143164, 3.435249, 8.119454], [6.331193, 1.816281, 8.119454], [2.16631, 3.241444, 6.21825], [9.954582, 4.295194, 5.975406], [6.689079, -0.177943, 6.21825], [0.6105, 1.029691, 6.21825], [8.244889, 2.03381, 6.21825], [3.035048, 0.221508, 16.293233], [8.64434, 5.687841, 16.293233], [5.737937, 0.139104, 16.293233], [5.820341, 2.841993, 16.293233], [5.809416, 5.676916, 16.050389], [4.427694, 1.53175, 18.257148], [7.203137, -1.202052, 18.194437], [4.457336, 7.04664, 18.194437], [7.161497, 4.307193, 18.194437], [4.415696, -1.261335, 18.194437], [5.813989, 2.923835, 0.010565], [5.809416, 5.676916, 0.010565], [3.0414, 0.139666, 0.010565], [8.562498, 5.681489, 0.010565], [5.819778, 0.145456, 0.010565], [7.161497, 4.307193, 1.976659], [4.415696, -1.261335, 1.976659], [4.427694, 1.53175, 1.913948], [7.203137, -1.202052, 1.976659], [4.457336, 7.04664, 1.976659], [8.64434, 5.687841, 3.877863], [5.737937, 0.139104, 3.877863], [0.293453, 0.078549, 3.877863], [5.809416, 5.676916, 4.120707], [3.035048, 0.221508, 3.877863], [2.718001, -0.729634, 13.952845], [7.693198, 6.004888, 13.952845], [4.427694, 1.53175, 14.19569], [3.925635, 5.348945, 13.952845], [6.137388, 3.793135, 13.952845], [4.712225, -0.371748, 12.051642], [6.906608, -2.091639, 12.051642], [3.567749, 7.343169, 12.051642], [5.809416, 5.676916, 11.988931], [2.524196, 1.24722, 12.051642], [3.863973, 5.403131, 10.085548], [6.083201, 3.731473, 10.085548], [2.772187, -0.667972, 10.085548], [7.75486, 5.950701, 10.085548], [4.427694, 1.53175, 10.085548], [5.809416, 5.676916, 8.182165], [8.051084, 4.010664, 8.119454], [4.712225, -0.371748, 8.119454], [6.906608, -2.091639, 8.119454], [3.567749, 7.343169, 8.119454], [7.693198, 6.004888, 6.21825], [4.427694, 1.53175, 5.975406], [3.925635, 5.348945, 6.21825], [6.137388, 3.793135, 6.21825], [2.718001, -0.729634, 6.21825]]}}, {"cell": "Σ5(100) twist boundary with one Rh", "site": "in place of one Pd, 0.0 Å from site 4, 12 neighbours at 2.72–2.77 Å and the next at 3.82", "energy_from_the_grain_eV": -0.031, "k_mesh": [4, 4, 2], "energy_eV": -697995.2599544515, "stress_GPa": [[2.3065, 0.0, -0.0], [0.0, 2.3065, -0.0], [-0.0, -0.0, -0.1414]], "total_site_moment_bohr_magnetons": 0.0, "start_made_by": "relaxation in the learned potential PET-OMat", "start_angstrom": {"symbols": ["Pd", "Pd", "Pd", "Pd", "Pd", "Pd", "Pd", "Pd", "Pd", "Pd", "Pd", "Pd", "Pd", "Pd", "Pd", "Pd", "Pd", "Pd", "Pd", "Pd", "Pd", "Pd", "Pd", "Pd", "Pd", "Pd", "Pd", "Pd", "Pd", "Pd", "Pd", "Pd", "Pd", "Pd", "Pd", "Pd", "Pd", "Pd", "Pd", "Pd", "Pd", "Pd", "Pd", "Pd", "Pd", "Pd", "Pd", "Pd", "Pd", "Pd", "Pd", "Pd", "Pd", "Pd", "Pd", "Rh", "Pd", "Pd", "Pd", "Pd", "Pd", "Pd", "Pd", "Pd", "Pd", "Pd", "Pd", "Pd", "Pd", "Pd", "Pd", "Pd", "Pd", "Pd", "Pd", "Pd", "Pd", "Pd", "Pd", "Pd", "Pd", "Pd", "Pd", "Pd", "Pd", "Pd", "Pd", "Pd", "Pd", "Pd", "Pd", "Pd", "Pd", "Pd", "Pd", "Pd", "Pd", "Pd", "Pd", "Pd"], "cell": [[8.290332, -2.763444, 0.0], [2.763444, 8.290332, 0.0], [0.0, 0.0, 20.149965]], "positions": [[8.553397, 2.994462, 16.298954], [3.116921, 2.917078, 16.313886], [2.969169, 5.660204, 16.298954], [0.303426, 0.075976, 16.298954], [8.573578, 0.153497, 16.059348], [9.9553, 4.298663, 18.259835], [4.437027, 4.308699, 18.202645], [7.201891, 1.526603, 18.202645], [1.654932, 1.543835, 18.202645], [1.637252, 4.27098, 18.199365], [0.29334, 0.160007, 0.012173], [8.573578, 0.153497, 0.012299], [8.563483, 2.910431, 0.012173], [3.046229, 2.910053, -0.001077], [3.053199, 5.670291, 0.012173], [1.637809, 1.545243, 1.977034], [1.653566, 4.265609, 1.972792], [9.9553, 4.298663, 1.915225], [4.438435, 4.325822, 1.977034], [7.219014, 1.525195, 1.977034], [3.116269, 2.927591, 3.881549], [2.972324, 5.66661, 3.878841], [5.820783, 2.847361, 3.881549], [8.573578, 0.153497, 4.120401], [8.559803, 2.991307, 3.878841], [8.247582, 2.032773, 13.960604], [2.174242, 3.24472, 13.96521], [9.9553, 4.298663, 14.203966], [6.682581, -0.174282, 13.96521], [0.609241, 1.037665, 13.960604], [1.950926, 5.157653, 12.060787], [4.14567, 3.439066, 12.05873], [6.332258, 1.81796, 12.05873], [8.573578, 0.153497, 11.996888], [8.050845, 4.012705, 12.060787], [6.627688, -0.120681, 10.091183], [0.556553, 0.971851, 10.092398], [8.300269, 2.098588, 10.092398], [2.229135, 3.191118, 10.091183], [9.9553, 4.298663, 10.094329], [8.573578, 0.153497, 8.187311], [2.524691, 1.250326, 8.124237], [1.949587, 5.159209, 8.124608], [4.143519, 3.438939, 8.124237], [6.332132, 1.820112, 8.124237], [2.166023, 3.244671, 6.222406], [9.9553, 4.298663, 5.978337], [6.6908, -0.174233, 6.222406], [0.610635, 1.03244, 6.220581], [8.246188, 2.037998, 6.220581], [3.046553, 0.223729, 16.313886], [8.651098, 5.700566, 16.298954], [5.739902, 0.153361, 16.313886], [5.81027, 2.84671, 16.313886], [5.810134, 5.680385, 16.059348], [4.428412, 1.535219, 18.250363], [7.219571, -1.200541, 18.199365], [4.456095, 7.034392, 18.199365], [7.164172, 4.326379, 18.199365], [4.419796, -1.238261, 18.202645], [5.803245, 2.917402, -0.001077], [5.810134, 5.680385, 0.012299], [3.053578, 0.153037, -0.001077], [8.567067, 5.69048, 0.012173], [5.810593, 0.160386, -0.001077], [7.158802, 4.310065, 1.972792], [4.418388, -1.255384, 1.977034], [4.428412, 1.535219, 1.922218], [7.203257, -1.195171, 1.972792], [4.461465, 7.050706, 1.972792], [8.647943, 5.69416, 3.878841], [5.740554, 0.142847, 3.881549], [0.29702, 0.079132, 3.878841], [5.810134, 5.680385, 4.120401], [3.03604, 0.223077, 3.881549], [2.71891, -0.71895, 13.96521], [7.68941, 6.00638, 13.960604], [4.428412, 1.535219, 14.20399], [3.930857, 5.35439, 13.960604], [6.137913, 3.789388, 13.96521], [4.711153, -0.368628, 12.05873], [6.905897, -2.087215, 12.060787], [3.569422, 7.348065, 12.060787], [5.810134, 5.680385, 11.996888], [2.524565, 1.252478, 12.05873], [3.865043, 5.407076, 10.092398], [6.084311, 3.734496, 10.091183], [2.772511, -0.664058, 10.091183], [7.755224, 5.953693, 10.092398], [4.428412, 1.535219, 10.091537], [5.810134, 5.680385, 8.187311], [8.052401, 4.014044, 8.124608], [4.713304, -0.368501, 8.124237], [6.907236, -2.08877, 8.124608], [3.567866, 7.346727, 8.124608], [7.694635, 6.007775, 6.220581], [4.428412, 1.535219, 5.979257], [3.925632, 5.352995, 6.220581], [6.137863, 3.797607, 6.222406], [2.71896, -0.727169, 6.222406]]}, "relaxed_by_dft_angstrom": {"symbols": ["Pd", "Pd", "Pd", "Pd", "Pd", "Pd", "Pd", "Pd", "Pd", "Pd", "Pd", "Pd", "Pd", "Pd", "Pd", "Pd", "Pd", "Pd", "Pd", "Pd", "Pd", "Pd", "Pd", "Pd", "Pd", "Pd", "Pd", "Pd", "Pd", "Pd", "Pd", "Pd", "Pd", "Pd", "Pd", "Pd", "Pd", "Pd", "Pd", "Pd", "Pd", "Pd", "Pd", "Pd", "Pd", "Pd", "Pd", "Pd", "Pd", "Pd", "Pd", "Pd", "Pd", "Pd", "Pd", "Rh", "Pd", "Pd", "Pd", "Pd", "Pd", "Pd", "Pd", "Pd", "Pd", "Pd", "Pd", "Pd", "Pd", "Pd", "Pd", "Pd", "Pd", "Pd", "Pd", "Pd", "Pd", "Pd", "Pd", "Pd", "Pd", "Pd", "Pd", "Pd", "Pd", "Pd", "Pd", "Pd", "Pd", "Pd", "Pd", "Pd", "Pd", "Pd", "Pd", "Pd", "Pd", "Pd", "Pd", "Pd"], "cell": [[8.290332, -2.763444, 0.0], [2.763444, 8.290332, 0.0], [0.0, 0.0, 20.149965]], "positions": [[8.553397, 2.994462, 16.298954], [3.116921, 2.917078, 16.313886], [2.969169, 5.660204, 16.298954], [0.303426, 0.075976, 16.298954], [8.573578, 0.153497, 16.059348], [9.9553, 4.298663, 18.259835], [4.437027, 4.308699, 18.202645], [7.201891, 1.526603, 18.202645], [1.654932, 1.543835, 18.202645], [1.637252, 4.27098, 18.199365], [0.29334, 0.160007, 0.012173], [8.573578, 0.153497, 0.012299], [8.563483, 2.910431, 0.012173], [3.046229, 2.910053, -0.001077], [3.0532, 5.670291, 0.012173], [1.637809, 1.545243, 1.977034], [1.653566, 4.265609, 1.972792], [9.9553, 4.298663, 1.915225], [4.438435, 4.325822, 1.977034], [7.219014, 1.525195, 1.977034], [3.116269, 2.927591, 3.881549], [2.972324, 5.66661, 3.878841], [5.820783, 2.847361, 3.881549], [8.573578, 0.153497, 4.120401], [8.559803, 2.991307, 3.878841], [8.247582, 2.032773, 13.960604], [2.174242, 3.24472, 13.96521], [9.9553, 4.298663, 14.203966], [6.682581, -0.174282, 13.96521], [0.609241, 1.037665, 13.960604], [1.950926, 5.157653, 12.060787], [4.14567, 3.439066, 12.05873], [6.332258, 1.81796, 12.05873], [8.573578, 0.153497, 11.996888], [8.050845, 4.012705, 12.060787], [6.627688, -0.120681, 10.091183], [0.556554, 0.971851, 10.092398], [8.300269, 2.098588, 10.092398], [2.229135, 3.191119, 10.091183], [9.9553, 4.298663, 10.094329], [8.573578, 0.153497, 8.187311], [2.524691, 1.250326, 8.124237], [1.949587, 5.159209, 8.124608], [4.143519, 3.438939, 8.124237], [6.332132, 1.820112, 8.124237], [2.166023, 3.244671, 6.222406], [9.9553, 4.298663, 5.978337], [6.6908, -0.174233, 6.222406], [0.610635, 1.03244, 6.220581], [8.246188, 2.037998, 6.220581], [3.046553, 0.223729, 16.313886], [8.651098, 5.700566, 16.298954], [5.739902, 0.153361, 16.313886], [5.81027, 2.84671, 16.313886], [5.810134, 5.680385, 16.059348], [4.428412, 1.535219, 18.250363], [7.219571, -1.200541, 18.199365], [4.456095, 7.034392, 18.199365], [7.164172, 4.326379, 18.199365], [4.419796, -1.238261, 18.202645], [5.803245, 2.917401, -0.001077], [5.810134, 5.680385, 0.012299], [3.053578, 0.153037, -0.001077], [8.567068, 5.69048, 0.012173], [5.810594, 0.160386, -0.001077], [7.158802, 4.310065, 1.972792], [4.418388, -1.255384, 1.977034], [4.428412, 1.535219, 1.922218], [7.203257, -1.195171, 1.972792], [4.461465, 7.050706, 1.972792], [8.647943, 5.69416, 3.878841], [5.740554, 0.142847, 3.881549], [0.29702, 0.079132, 3.878841], [5.810134, 5.680385, 4.120401], [3.03604, 0.223077, 3.881549], [2.71891, -0.71895, 13.96521], [7.68941, 6.00638, 13.960604], [4.428412, 1.535219, 14.20399], [3.930857, 5.35439, 13.960604], [6.137913, 3.789388, 13.96521], [4.711153, -0.368628, 12.05873], [6.905897, -2.087215, 12.060787], [3.569422, 7.348065, 12.060787], [5.810134, 5.680385, 11.996888], [2.524565, 1.252478, 12.05873], [3.865043, 5.407077, 10.092398], [6.084311, 3.734496, 10.091183], [2.772512, -0.664058, 10.091183], [7.755224, 5.953693, 10.092398], [4.428412, 1.535219, 10.091537], [5.810134, 5.680385, 8.187311], [8.052401, 4.014044, 8.124608], [4.713304, -0.368501, 8.124237], [6.907236, -2.08877, 8.124608], [3.567866, 7.346727, 8.124608], [7.694635, 6.007775, 6.220581], [4.428412, 1.535219, 5.979257], [3.925632, 5.352995, 6.220581], [6.137863, 3.797607, 6.222406], [2.71896, -0.727169, 6.222406]]}}, {"cell": "Σ5(100) twist boundary with one Rh", "site": "in place of one Pd, 0.1 Å from site 1, with like sites only 2.55 Å apart, 10 neighbours at 2.51–2.88 Å and the next at 3.56", "energy_from_the_grain_eV": 0.008, "k_mesh": [4, 4, 2], "energy_eV": -697995.2211643765, "stress_GPa": [[2.3181, -0.0262, 0.1352], [-0.0262, 2.2885, 0.0128], [0.1352, 0.0128, -0.1599]], "total_site_moment_bohr_magnetons": 0.0, "start_made_by": "relaxation in the learned potential PET-OMat", "start_angstrom": {"symbols": ["Pd", "Pd", "Pd", "Pd", "Pd", "Pd", "Pd", "Pd", "Pd", "Pd", "Pd", "Pd", "Pd", "Pd", "Pd", "Pd", "Pd", "Pd", "Pd", "Pd", "Pd", "Pd", "Pd", "Pd", "Pd", "Pd", "Pd", "Pd", "Pd", "Pd", "Pd", "Pd", "Pd", "Pd", "Pd", "Pd", "Pd", "Pd", "Pd", "Pd", "Pd", "Pd", "Pd", "Pd", "Pd", "Pd", "Pd", "Pd", "Pd", "Pd", "Pd", "Rh", "Pd", "Pd", "Pd", "Pd", "Pd", "Pd", "Pd", "Pd", "Pd", "Pd", "Pd", "Pd", "Pd", "Pd", "Pd", "Pd", "Pd", "Pd", "Pd", "Pd", "Pd", "Pd", "Pd", "Pd", "Pd", "Pd", "Pd", "Pd", "Pd", "Pd", "Pd", "Pd", "Pd", "Pd", "Pd", "Pd", "Pd", "Pd", "Pd", "Pd", "Pd", "Pd", "Pd", "Pd", "Pd", "Pd", "Pd", "Pd"], "cell": [[8.290332, -2.763444, 0.0], [2.763444, 8.290332, 0.0], [0.0, 0.0, 20.149965]], "positions": [[8.529145, 3.018646, 16.282068], [3.094713, 2.921566, 16.299156], [2.960599, 5.662047, 16.291214], [0.21057, 0.090288, 16.297664], [8.561615, 0.165353, 16.049839], [9.923301, 4.291662, 18.255738], [4.417221, 4.320291, 18.189432], [7.194759, 1.507218, 18.177634], [1.603479, 1.542107, 18.19207], [1.625027, 4.267557, 18.188176], [0.263476, 0.156769, 0.012184], [8.542955, 0.142616, 0.000581], [8.544756, 2.892682, 0.011531], [3.013638, 2.913791, 0.006062], [3.02998, 5.670697, 0.004421], [1.61307, 1.542712, 1.974703], [1.633551, 4.263096, 1.976386], [9.93575, 4.289764, 1.916531], [4.418924, 4.319487, 1.97763], [7.199619, 1.514405, 1.978997], [3.099891, 2.92031, 3.876872], [2.95901, 5.661024, 3.886209], [5.801611, 2.840427, 3.881566], [8.561532, 0.152368, 4.123991], [8.543281, 2.983317, 3.880623], [8.28067, 2.044439, 13.946575], [2.194894, 3.255941, 13.95022], [9.959822, 4.317678, 14.226664], [6.734152, -0.150822, 13.94867], [0.653908, 1.039853, 13.969521], [1.975447, 5.172262, 12.058016], [4.173264, 3.450459, 12.061366], [6.357446, 1.832907, 12.057415], [8.604376, 0.157112, 11.988982], [8.079759, 4.033174, 12.068147], [6.653749, -0.115326, 10.094243], [0.584454, 0.973976, 10.09202], [8.323353, 2.10881, 10.0932], [2.255725, 3.197962, 10.091593], [9.979753, 4.307916, 10.093404], [8.594011, 0.157072, 8.189811], [2.547544, 1.25584, 8.127351], [1.970692, 5.166083, 8.12818], [4.165721, 3.446778, 8.124952], [6.352081, 1.827559, 8.126763], [2.183259, 3.252825, 6.225741], [9.963753, 4.302792, 5.979461], [6.70598, -0.164837, 6.221807], [0.63239, 1.037641, 6.217631], [8.265651, 2.042521, 6.228336], [2.983113, 0.230161, 16.289626], [8.591483, 5.669345, 16.379067], [5.701988, 0.073491, 16.26817], [5.79057, 2.81664, 16.288558], [5.829769, 5.678609, 16.059411], [4.405671, 1.51957, 18.247048], [7.16131, -1.211529, 18.187931], [4.424962, 7.046655, 18.186907], [7.137908, 4.30043, 18.195425], [4.384314, -1.26716, 18.195466], [5.794984, 2.919554, 0.000233], [5.779434, 5.672324, 0.013604], [3.018559, 0.133918, 0.004248], [8.536812, 5.676252, 0.018114], [5.794599, 0.143847, 0.011814], [7.139667, 4.300428, 1.97663], [4.392158, -1.262745, 1.97874], [4.407076, 1.52817, 1.914999], [7.18163, -1.203679, 1.978902], [4.434233, 7.043169, 1.979175], [8.625069, 5.682217, 3.873963], [5.71925, 0.133184, 3.886269], [0.272507, 0.080068, 3.880439], [5.797988, 5.678423, 4.122679], [3.012629, 0.222412, 3.880912], [2.755703, -0.729308, 13.9513], [7.755694, 6.027835, 14.028491], [4.444478, 1.533233, 14.199708], [3.951121, 5.363717, 13.963097], [6.172992, 3.807058, 13.970758], [4.74953, -0.371972, 12.068185], [6.93928, -2.082467, 12.066949], [3.594288, 7.353181, 12.06554], [5.849703, 5.685669, 12.011695], [2.556887, 1.254075, 12.056791], [3.891037, 5.41598, 10.095796], [6.108633, 3.746245, 10.095695], [2.802143, -0.662318, 10.097808], [7.783026, 5.960555, 10.093327], [4.455049, 1.541884, 10.094078], [5.830575, 5.685392, 8.188342], [8.071391, 4.021975, 8.1259], [4.736554, -0.362967, 8.127645], [6.930073, -2.082225, 8.122474], [3.590157, 7.352996, 8.125518], [7.710406, 6.015933, 6.222818], [4.436375, 1.539543, 5.980634], [3.941725, 5.361565, 6.222069], [6.157006, 3.801142, 6.217704], [2.739629, -0.721633, 6.227173]]}, "relaxed_by_dft_angstrom": {"symbols": ["Pd", "Pd", "Pd", "Pd", "Pd", "Pd", "Pd", "Pd", "Pd", "Pd", "Pd", "Pd", "Pd", "Pd", "Pd", "Pd", "Pd", "Pd", "Pd", "Pd", "Pd", "Pd", "Pd", "Pd", "Pd", "Pd", "Pd", "Pd", "Pd", "Pd", "Pd", "Pd", "Pd", "Pd", "Pd", "Pd", "Pd", "Pd", "Pd", "Pd", "Pd", "Pd", "Pd", "Pd", "Pd", "Pd", "Pd", "Pd", "Pd", "Pd", "Pd", "Rh", "Pd", "Pd", "Pd", "Pd", "Pd", "Pd", "Pd", "Pd", "Pd", "Pd", "Pd", "Pd", "Pd", "Pd", "Pd", "Pd", "Pd", "Pd", "Pd", "Pd", "Pd", "Pd", "Pd", "Pd", "Pd", "Pd", "Pd", "Pd", "Pd", "Pd", "Pd", "Pd", "Pd", "Pd", "Pd", "Pd", "Pd", "Pd", "Pd", "Pd", "Pd", "Pd", "Pd", "Pd", "Pd", "Pd", "Pd", "Pd"], "cell": [[8.290332, -2.763444, 0.0], [2.763444, 8.290332, 0.0], [0.0, 0.0, 20.149965]], "positions": [[8.530861, 3.016881, 16.283775], [3.093817, 2.922972, 16.300339], [2.960489, 5.665359, 16.292027], [0.202856, 0.097707, 16.298302], [8.56758, 0.170303, 16.049417], [9.92102, 4.294898, 18.255972], [4.414573, 4.3232, 18.189643], [7.196274, 1.509775, 18.181092], [1.603786, 1.543205, 18.194445], [1.62566, 4.268676, 18.190302], [0.263131, 0.156063, 0.012112], [8.543125, 0.141458, 0.003948], [8.543509, 2.894266, 0.012384], [3.013398, 2.915044, 0.006011], [3.028269, 5.671697, 0.00589], [1.614072, 1.539012, 1.974121], [1.631255, 4.261352, 1.976874], [9.93536, 4.288961, 1.918487], [4.41754, 4.3211, 1.976587], [7.198872, 1.515167, 1.980731], [3.098185, 2.916629, 3.874474], [2.958206, 5.658395, 3.88729], [5.798611, 2.844741, 3.88064], [8.565715, 0.150535, 4.123567], [8.541339, 2.981499, 3.881216], [8.277189, 2.047242, 13.947759], [2.194095, 3.257435, 13.950846], [9.961451, 4.313446, 14.221409], [6.728637, -0.154284, 13.952728], [0.657848, 1.036809, 13.969709], [1.973918, 5.172345, 12.056616], [4.171599, 3.450799, 12.060711], [6.353437, 1.830659, 12.059455], [8.602512, 0.15742, 11.993267], [8.076763, 4.029578, 12.065212], [6.654586, -0.116152, 10.094734], [0.584796, 0.973824, 10.093233], [8.320749, 2.106746, 10.092963], [2.25427, 3.198791, 10.092136], [9.979081, 4.306671, 10.092582], [8.595362, 0.156397, 8.188515], [2.547884, 1.256358, 8.128325], [1.970459, 5.165475, 8.127467], [4.166686, 3.447434, 8.12431], [6.352517, 1.826716, 8.125892], [2.186163, 3.251452, 6.225184], [9.963571, 4.302067, 5.979274], [6.707119, -0.165244, 6.22134], [0.634325, 1.035576, 6.218404], [8.26897, 2.040852, 6.228763], [2.979844, 0.232079, 16.290463], [8.594876, 5.670049, 16.360375], [5.706294, 0.085199, 16.273855], [5.791603, 2.820805, 16.291541], [5.830885, 5.67797, 16.061723], [4.404373, 1.522797, 18.247909], [7.161392, -1.208931, 18.188674], [4.423281, 7.04844, 18.183277], [7.137365, 4.300209, 18.197433], [4.38631, -1.266452, 18.190989], [5.794121, 2.921399, 0.001205], [5.778936, 5.67437, 0.009808], [3.018576, 0.133276, 0.003516], [8.53622, 5.678698, 0.019951], [5.794515, 0.144282, 0.011447], [7.138123, 4.302111, 1.976416], [4.391622, -1.261954, 1.979176], [4.408574, 1.528488, 1.913751], [7.182059, -1.204148, 1.980473], [4.4342, 7.041883, 1.981087], [8.623412, 5.67995, 3.874085], [5.720575, 0.134545, 3.886968], [0.272593, 0.079813, 3.881743], [5.799553, 5.67801, 4.12474], [3.015052, 0.219965, 3.881445], [2.763504, -0.734051, 13.951956], [7.75504, 6.018919, 14.023678], [4.440144, 1.533669, 14.201514], [3.948507, 5.365164, 13.962058], [6.167159, 3.806195, 13.97042], [4.749642, -0.375244, 12.067541], [6.940349, -2.085289, 12.067819], [3.596416, 7.352847, 12.064277], [5.849799, 5.684112, 12.008256], [2.557447, 1.253702, 12.056708], [3.890359, 5.415774, 10.094525], [6.108439, 3.745465, 10.094141], [2.802383, -0.663318, 10.096281], [7.784227, 5.960514, 10.092555], [4.454828, 1.541533, 10.093662], [5.832269, 5.685384, 8.186662], [8.072077, 4.021547, 8.124942], [4.737633, -0.362791, 8.127638], [6.932122, -2.082331, 8.122246], [3.590792, 7.352405, 8.125164], [7.713193, 6.015613, 6.22373], [4.437864, 1.538856, 5.981447], [3.941709, 5.362745, 6.222543], [6.158772, 3.799461, 6.218146], [2.743948, -0.721382, 6.228739]]}}, {"cell": "Σ5(100) twist boundary with one Rh", "site": "in place of one Pd, 0.0 Å from site 2, 12 neighbours at 2.81–2.87 Å and the next at 3.88", "energy_from_the_grain_eV": 0.303, "k_mesh": [4, 4, 2], "energy_eV": -697994.9263025465, "stress_GPa": [[2.3203, 0.0, -0.0], [0.0, 2.3203, -0.0], [-0.0, -0.0, -0.2147]], "total_site_moment_bohr_magnetons": 0.0, "start_made_by": "relaxation in the learned potential PET-OMat", "start_angstrom": {"symbols": ["Pd", "Pd", "Pd", "Pd", "Pd", "Pd", "Pd", "Pd", "Pd", "Pd", "Pd", "Pd", "Pd", "Pd", "Pd", "Pd", "Pd", "Pd", "Pd", "Pd", "Pd", "Pd", "Pd", "Pd", "Pd", "Pd", "Pd", "Pd", "Pd", "Pd", "Pd", "Pd", "Pd", "Pd", "Pd", "Pd", "Pd", "Pd", "Pd", "Pd", "Pd", "Pd", "Pd", "Pd", "Pd", "Pd", "Pd", "Pd", "Pd", "Pd", "Pd", "Pd", "Pd", "Pd", "Pd", "Pd", "Pd", "Pd", "Pd", "Pd", "Pd", "Pd", "Pd", "Pd", "Pd", "Pd", "Pd", "Pd", "Pd", "Pd", "Pd", "Pd", "Pd", "Pd", "Pd", "Pd", "Pd", "Rh", "Pd", "Pd", "Pd", "Pd", "Pd", "Pd", "Pd", "Pd", "Pd", "Pd", "Pd", "Pd", "Pd", "Pd", "Pd", "Pd", "Pd", "Pd", "Pd", "Pd", "Pd", "Pd"], "cell": [[8.290332, -2.763444, 0.0], [2.763444, 8.290332, 0.0], [0.0, 0.0, 20.149965]], "positions": [[8.560171, 2.990896, 16.297002], [3.13625, 2.926258, 16.285626], [2.972735, 5.666978, 16.297002], [0.296652, 0.079542, 16.297002], [8.573578, 0.153497, 16.04717], [9.9553, 4.298663, 18.259952], [4.441849, 4.326964, 18.195514], [7.220157, 1.521781, 18.195514], [1.636666, 1.548657, 18.195514], [1.653643, 4.264659, 18.191849], [0.288822, 0.162937, 0.012475], [8.573578, 0.153497, 0.013122], [8.568001, 2.907502, 0.012475], [3.035634, 2.922005, 0.014924], [3.056128, 5.674809, 0.012475], [1.635445, 1.546889, 1.980952], [1.652351, 4.269291, 1.98089], [9.9553, 4.298663, 1.917375], [4.440081, 4.328186, 1.980952], [7.221378, 1.52355, 1.980952], [3.117995, 2.928185, 3.883204], [2.97531, 5.669575, 3.882877], [5.821377, 2.845636, 3.883204], [8.573578, 0.153497, 4.125849], [8.562767, 2.988321, 3.882877], [8.253863, 2.033393, 13.959687], [2.183551, 3.224714, 13.952181], [9.9553, 4.298663, 14.202289], [6.673272, -0.154275, 13.952181], [0.60296, 1.037045, 13.959687], [1.952178, 5.157632, 12.062912], [4.144257, 3.432576, 12.063947], [6.325768, 1.819374, 12.063947], [8.573578, 0.153497, 11.998555], [8.050824, 4.011452, 12.062912], [6.627952, -0.120365, 10.094261], [0.55907, 0.972102, 10.097753], [8.297752, 2.098337, 10.097753], [2.228871, 3.190803, 10.094261], [9.9553, 4.298663, 10.095954], [8.573578, 0.153497, 8.190706], [2.524381, 1.250708, 8.126107], [1.950747, 5.159155, 8.127466], [4.1439, 3.43925, 8.126107], [6.332442, 1.819731, 8.126107], [2.167093, 3.245066, 6.224597], [9.9553, 4.298663, 5.982077], [6.68973, -0.174628, 6.224597], [0.610478, 1.033557, 6.224361], [8.246345, 2.036881, 6.224361], [3.037372, 0.243058, 16.285626], [8.647532, 5.693792, 16.297002], [5.720573, 0.14418, 16.285626], [5.819451, 2.827381, 16.285626], [5.810134, 5.680385, 16.04717], [4.428412, 1.535219, 18.266141], [7.20318, -1.194221, 18.191849], [4.462415, 7.050783, 18.191849], [7.157852, 4.309988, 18.191849], [4.414974, -1.256526, 18.195514], [5.815198, 2.927996, 0.014924], [5.810134, 5.680385, 0.013122], [3.041625, 0.142442, 0.014924], [8.564138, 5.685962, 0.012475], [5.821188, 0.148433, 0.014924], [7.162484, 4.31128, 1.98089], [4.416742, -1.257748, 1.980952], [4.428412, 1.535219, 1.918904], [7.204472, -1.198853, 1.98089], [4.457783, 7.049491, 1.98089], [8.644957, 5.691195, 3.882877], [5.738828, 0.142254, 3.883204], [0.294056, 0.082117, 3.882877], [5.810134, 5.680385, 4.125849], [3.035446, 0.224803, 3.883204], [2.738917, -0.709642, 13.952181], [7.69003, 6.0001, 13.959687], [4.428412, 1.535219, 14.180122], [3.930237, 5.360671, 13.959687], [6.117906, 3.78008, 13.952181], [4.712566, -0.362138, 12.063947], [6.904645, -2.087193, 12.062912], [3.569443, 7.349318, 12.062912], [5.810134, 5.680385, 11.998555], [2.531055, 1.251065, 12.063947], [3.865294, 5.40456, 10.097753], [6.083995, 3.73476, 10.094261], [2.772827, -0.664322, 10.094261], [7.754973, 5.956209, 10.097753], [4.428412, 1.535219, 10.089206], [5.810134, 5.680385, 8.190706], [8.052347, 4.012884, 8.127466], [4.712923, -0.368811, 8.126107], [6.906076, -2.088716, 8.127466], [3.56792, 7.347887, 8.127466], [7.693517, 6.007618, 6.224361], [4.428412, 1.535219, 5.982024], [3.92675, 5.353152, 6.224361], [6.138258, 3.796538, 6.224597], [2.718565, -0.7261, 6.224597]]}, "relaxed_by_dft_angstrom": {"symbols": ["Pd", "Pd", "Pd", "Pd", "Pd", "Pd", "Pd", "Pd", "Pd", "Pd", "Pd", "Pd", "Pd", "Pd", "Pd", "Pd", "Pd", "Pd", "Pd", "Pd", "Pd", "Pd", "Pd", "Pd", "Pd", "Pd", "Pd", "Pd", "Pd", "Pd", "Pd", "Pd", "Pd", "Pd", "Pd", "Pd", "Pd", "Pd", "Pd", "Pd", "Pd", "Pd", "Pd", "Pd", "Pd", "Pd", "Pd", "Pd", "Pd", "Pd", "Pd", "Pd", "Pd", "Pd", "Pd", "Pd", "Pd", "Pd", "Pd", "Pd", "Pd", "Pd", "Pd", "Pd", "Pd", "Pd", "Pd", "Pd", "Pd", "Pd", "Pd", "Pd", "Pd", "Pd", "Pd", "Pd", "Pd", "Rh", "Pd", "Pd", "Pd", "Pd", "Pd", "Pd", "Pd", "Pd", "Pd", "Pd", "Pd", "Pd", "Pd", "Pd", "Pd", "Pd", "Pd", "Pd", "Pd", "Pd", "Pd", "Pd"], "cell": [[8.290332, -2.763444, 0.0], [2.763444, 8.290332, 0.0], [0.0, 0.0, 20.149965]], "positions": [[8.560952, 2.989667, 16.295681], [3.131391, 2.925463, 16.288752], [2.973964, 5.66776, 16.295681], [0.295871, 0.080771, 16.295681], [8.573578, 0.153497, 16.0459], [9.9553, 4.298663, 18.2593], [4.441921, 4.329504, 18.195351], [7.222696, 1.52171, 18.195351], [1.634127, 1.548729, 18.195351], [1.656055, 4.265393, 18.191811], [0.288347, 0.162988, 0.013302], [8.573578, 0.153497, 0.012779], [8.568476, 2.90745, 0.013302], [3.036271, 2.922043, 0.013487], [3.05618, 5.675283, 0.013302], [1.635675, 1.5469, 1.980614], [1.651822, 4.269117, 1.981023], [9.9553, 4.298663, 1.919264], [4.440093, 4.327956, 1.980614], [7.221149, 1.523538, 1.980614], [3.115609, 2.926099, 3.882203], [2.975985, 5.66867, 3.882917], [5.819291, 2.848022, 3.882203], [8.573578, 0.153497, 4.126481], [8.561862, 2.987645, 3.882917], [8.265289, 2.028257, 13.95687], [2.191623, 3.220954, 13.951328], [9.9553, 4.298663, 14.203416], [6.6652, -0.150516, 13.951328], [0.591534, 1.042181, 13.95687], [1.954418, 5.158596, 12.063196], [4.144487, 3.433271, 12.063854], [6.326463, 1.819143, 12.063854], [8.573578, 0.153497, 11.997406], [8.051788, 4.009212, 12.063196], [6.627034, -0.120307, 10.094758], [0.559502, 0.972203, 10.097367], [8.297321, 2.098235, 10.097367], [2.229789, 3.190745, 10.094758], [9.9553, 4.298663, 10.095804], [8.573578, 0.153497, 8.189486], [2.523984, 1.251024, 8.125166], [1.949446, 5.158139, 8.128298], [4.144217, 3.439647, 8.125166], [6.332839, 1.819414, 8.125166], [2.167576, 3.243779, 6.224435], [9.9553, 4.298663, 5.982156], [6.689247, -0.17334, 6.224435], [0.608499, 1.031676, 6.225223], [8.248324, 2.038762, 6.225223], [3.038167, 0.238199, 16.288752], [8.646303, 5.69301, 16.295681], [5.725432, 0.144975, 16.288752], [5.818656, 2.83224, 16.288752], [5.810134, 5.680385, 16.0459], [4.428412, 1.535219, 18.262856], [7.200768, -1.194955, 18.191811], [4.461681, 7.053195, 18.191811], [7.158586, 4.307576, 18.191811], [4.414902, -1.259065, 18.195351], [5.815236, 2.92736, 0.013487], [5.810134, 5.680385, 0.012779], [3.041587, 0.143079, 0.013487], [8.564087, 5.685487, 0.013302], [5.820552, 0.148395, 0.013487], [7.16231, 4.311809, 1.981023], [4.41673, -1.257518, 1.980614], [4.428412, 1.535219, 1.91829], [7.205001, -1.198679, 1.981023], [4.457957, 7.048962, 1.981023], [8.644282, 5.6921, 3.882917], [5.741214, 0.144339, 3.882203], [0.294961, 0.082793, 3.882917], [5.810134, 5.680385, 4.126481], [3.037532, 0.222417, 3.882203], [2.742676, -0.701569, 13.951328], [7.684893, 5.988674, 13.95687], [4.428412, 1.535219, 14.202504], [3.935374, 5.372096, 13.95687], [6.114147, 3.772008, 13.951328], [4.712336, -0.362833, 12.063854], [6.902405, -2.088158, 12.063196], [3.568479, 7.351558, 12.063196], [5.810134, 5.680385, 11.997406], [2.53036, 1.251295, 12.063854], [3.865395, 5.404128, 10.097367], [6.083938, 3.733842, 10.094758], [2.772885, -0.663404, 10.094758], [7.754872, 5.956642, 10.097367], [4.428412, 1.535219, 10.087885], [5.810134, 5.680385, 8.189486], [8.051332, 4.014185, 8.128298], [4.712606, -0.369209, 8.125166], [6.907377, -2.087701, 8.128298], [3.568935, 7.346585, 8.128298], [7.695399, 6.005639, 6.225223], [4.428412, 1.535219, 5.981069], [3.924868, 5.355131, 6.225223], [6.136971, 3.796055, 6.224435], [2.719852, -0.725616, 6.224435]]}}], "run_times": ["r²SCAN equation of state in the DFT code (1 atoms): 6 s on 16 vCPUs (AMD EPYC).", "vibrations with the learned potential PET-OMat (108 atoms): 68 s on 16 vCPUs (Intel Xeon).", "search for sites, and vibrations, with the learned potential PET-OMat, 4 runs (88 to 108 atoms): 111 to 265 s each on 16 vCPUs (AMD EPYC).", "r²SCAN relaxation, 15 runs (88 to 108 atoms): 31 to 1,125 s each on 16 vCPUs (AMD EPYC, Intel Xeon).", "search for the boundary's structure with the learned potential PET-OMat, 3 runs (88 to 100 atoms): 54 to 67 s each on 16 vCPUs (AMD EPYC, Intel Xeon)."]}